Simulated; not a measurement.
{"material": "Pb in Ag at 650 K", "family": "solutes at the grain boundaries of a chip's metals", "design": {"metal": "Ag", "solute": "Pb", "kelvin": 650}, "subject": "A solute's segregation to high-angle grain boundaries of a metal", "method": "The DFT code: r²SCAN with PAW at 420 eV and Gaussian smearing of 0.2 eV, extrapolated to none, with spin where the host is Ni, and a starting spin on solutes that may keep one. One solute lies in a cube of 108 atoms, or at one of three high-angle boundaries in a periodic bicrystal of 88 to 100. The learned potential PET-OMat (or PET-MAD, for O and F in Ni) picks up to four sites at each, and DFT relaxes them. The boundaries' widths, the harmonic vibrations and the thermal expansion come from such a potential. White and Coghlan's isotherm combines the sites. Each energy is corrected, from DFT's stress, for the strain that the cell would release if the grain could swell or the boundary widen. The boundary's stiffness is the potential's.", "check_against_measurements": {"summary": "Fourteen pairs, eleven in Cu or Ni and one each in Al, Pt and Nb, were compared with tracer diffusion, Auger spectra, microanalysis and boundary energies (among them Divinski and co-workers' on Ag, Bi, Ge and Ni in Cu), whose methods can differ by 0.3 eV, and by 0.9 for Fe in Cu. The change between two solutes, which was tested only in Cu and Ni, was 0.28 eV off, against 0.46 for predicting no change (in Cu alone, 0.27 against 0.34), with 17 of 18 large changes in the right direction, and our values were on average 0.2 eV too strong, and up to 0.5, or 0.7 for Co in Nb, a metal that isn't offered because one of our boundaries in it is unsound. The measured values were about 0.6 of ours, so the error grows with the strength, and none stronger than −1.1 eV was checked outside Fe. In Fe, which isn't offered, ten pairs did worse than predicting no change (0.55 against 0.35). Six more pairs, whose measurements are probably only bounds, came out 0.2 to 0.7 eV stronger than those, and nothing checks a solute in Ag, the deepest site or the added volume. The clean boundaries' energies, which the reports print, failed a check against hot metals (0.92 J/m² in Cu, against 0.63).", "properties": {"free energy of segregation to the boundaries": {"bar": "missed, with an error in a change of 0.28 eV on the fourteen pairs that we picked after seeing the measurements and before calculating, which is just at the bar and beats the 0.46 of predicting no change, and of 0.47 eV, with 12 of 18 large changes in the right direction, under the rules as first written, where predicting no change gives 0.39", "least_change_taken_as_resolved": "0.55 eV"}}, "failed": {"a clean boundary's energy": "an error in a change of 0.60 in the logarithm, against a bar of 0.30 and 0.50 for predicting no change"}}, "limits": "Three ordered boundaries stand for a polycrystal's. The sites fill independently, so solutes neither attract nor repel one another, beyond their own images 7 to 10 Å away. Whether the solute would dissolve or precipitate isn't tested. A site is set aside if the boundary rebuilds around it and stays so without the solute. In the small cell one grain can slide about 1 Å towards a solute. Such sites are kept, and their number is rough. A solute with no preference comes out near −0.05 eV, since the sites that are counted can make several monolayers. A solute with spin starts from one state in each cell, and no lower one is sought. In test cells of non-magnetic metals, of which only Cu's had a grain boundary, other starts lowered none by more than 0.13 eV, except Co in Au (0.7 eV).", "values": [{"property": "volume that one dissolved atom adds", "value": 10.377, "unit": "Å³"}, {"property": "free energy of segregation to the boundaries", "value": -0.292, "unit": "eV"}, {"property": "segregation energy at the deepest site that was calculated", "value": -0.535, "unit": "eV"}], "free_energy_of_segregation_eV_by_kelvin": {"400": -0.343, "500": -0.322, "600": -0.302, "700": -0.283, "800": -0.266, "900": -0.25}, "report": "Ag is fcc here, with a = 4.105 Å and a bulk modulus of 102 GPa.\nIn the grain, Pb (in place of one Ag, 12 neighbours at 2.98 Å and the next at 4.11) changes the volume by +10.38 Å³, or +60% of one Ag atom's. The learned potential PET-OMat relaxed that cell, and r²SCAN's forces on it were too small to ask for a further step.\nThe energy to move one Pb from the grain to each site, without vibrations, so that a negative one attracts it. The learned potential PET-OMat picked and first relaxed these sites, and r²SCAN in the DFT code relaxed them further wherever its forces asked for that. A site's number names a place in that clean boundary, and is the same for every solute in this metal. Its count can take in other sites that are nearly alike.\n  Σ5(210) tilt, clean 0.58 J/m² at 0 K:\n    -0.53 eV, counted as 5.3 sites/nm² (in place of one Ag, 0.0 Å from site 3, 12 neighbours at 3.07–3.16 Å and the next at 4.09)\n    -0.38 eV, counted as 10.6 sites/nm² (in place of one Ag, 0.5 Å from site 2, 15 neighbours at 2.88–3.76 Å and the next at 4.12)\n    -0.30 eV, counted as 10.6 sites/nm² (in place of one Ag, 0.2 Å from site 1, with like sites only 2.62 Å apart, 10 neighbours at 2.68–3.23 Å and the next at 3.93)\n  Σ9(221) tilt, clean 0.45 J/m² at 0 K:\n    -0.10 eV, counted as 7.9 sites/nm² (in place of one Ag, 0.3 Å from site 3, with like sites only 2.90 Å apart, 11 neighbours at 2.77–3.27 Å and the next at 3.80)\n    -0.10 eV, counted as 7.9 sites/nm² (in place of one Ag, 0.2 Å from site 5, with like sites only 2.90 Å apart, 12 neighbours at 2.91–3.35 Å and the next at 3.84)\n    -0.05 eV, counted as 7.9 sites/nm² (in place of one Ag, 0.2 Å from site 7, with like sites only 2.90 Å apart, 11 neighbours at 2.89–3.12 Å and the next at 3.94)\n  Σ5(100) twist, clean 0.47 J/m² at 0 K:\n    -0.49 eV, counted as 4.7 sites/nm² (in place of one Ag, 0.0 Å from site 2, 12 neighbours at 3.05–3.11 Å and the next at 4.02)\n    -0.37 eV, counted as 19.0 sites/nm² (in place of one Ag, 0.2 Å from site 1, with like sites only 2.71 Å apart, 10 neighbours at 2.78–3.18 Å and the next at 3.56)\n    -0.05 eV, counted as 19.0 sites/nm² (in place of one Ag, 0.1 Å from site 3, with like sites only 2.85 Å apart, 12 neighbours at 2.91–3.10 Å and the next at 3.97)\nTo the three boundaries together, at 650 K and a quarter of a monolayer, the free energy of segregation is -0.29 eV. It would be -0.42 without the vibrations and thermal expansion, which are the learned potential's, on the structures that it relaxed.", "cells": [{"cell": "clean grain", "dft_version": "0.2.0", "k_mesh": [6, 6, 6], "energy_eV": -821225.5032094361, "stress_GPa": [[0.0319, -0.0, 0.0], [-0.0, 0.0319, -0.0], [0.0, -0.0, 0.0319]], "total_site_moment_bohr_magnetons": 0.0, "start_made_by": "the ideal lattice", "start_angstrom": {"symbols": ["Ag", "Ag", "Ag", "Ag", "Ag", "Ag", "Ag", "Ag", "Ag", "Ag", "Ag", "Ag", "Ag", "Ag", "Ag", "Ag", "Ag", "Ag", "Ag", "Ag", "Ag", "Ag", "Ag", "Ag", "Ag", "Ag", "Ag", "Ag", "Ag", "Ag", "Ag", "Ag", "Ag", "Ag", "Ag", "Ag", "Ag", "Ag", "Ag", "Ag", "Ag", "Ag", "Ag", "Ag", "Ag", "Ag", "Ag", "Ag", "Ag", "Ag", "Ag", "Ag", "Ag", "Ag", "Ag", "Ag", "Ag", "Ag", "Ag", "Ag", "Ag", "Ag", "Ag", "Ag", "Ag", "Ag", "Ag", "Ag", "Ag", "Ag", "Ag", "Ag", "Ag", "Ag", "Ag", "Ag", "Ag", "Ag", "Ag", "Ag", "Ag", "Ag", "Ag", "Ag", "Ag", "Ag", "Ag", "Ag", "Ag", "Ag", "Ag", "Ag", "Ag", "Ag", "Ag", "Ag", "Ag", "Ag", "Ag", "Ag", "Ag", "Ag", "Ag", "Ag", "Ag", "Ag", "Ag", "Ag"], "cell": [[12.3144, 0.0, 0.0], [0.0, 12.3144, 0.0], [0.0, 0.0, 12.3144]], "positions": [[0.0, 0.0, 0.0], [0.0, 2.0524, 2.0524], [2.0524, 0.0, 2.0524], [2.0524, 2.0524, 0.0], [0.0, 0.0, 4.1048], [0.0, 2.0524, 6.1572], [2.0524, 0.0, 6.1572], [2.0524, 2.0524, 4.1048], [0.0, 0.0, 8.2096], [0.0, 2.0524, 10.262], [2.0524, 0.0, 10.262], [2.0524, 2.0524, 8.2096], [0.0, 4.1048, 0.0], [0.0, 6.1572, 2.0524], [2.0524, 4.1048, 2.0524], [2.0524, 6.1572, 0.0], [0.0, 4.1048, 4.1048], [0.0, 6.1572, 6.1572], [2.0524, 4.1048, 6.1572], [2.0524, 6.1572, 4.1048], [0.0, 4.1048, 8.2096], [0.0, 6.1572, 10.262], [2.0524, 4.1048, 10.262], [2.0524, 6.1572, 8.2096], [0.0, 8.2096, 0.0], [0.0, 10.262, 2.0524], [2.0524, 8.2096, 2.0524], [2.0524, 10.262, 0.0], [0.0, 8.2096, 4.1048], [0.0, 10.262, 6.1572], [2.0524, 8.2096, 6.1572], [2.0524, 10.262, 4.1048], [0.0, 8.2096, 8.2096], [0.0, 10.262, 10.262], [2.0524, 8.2096, 10.262], [2.0524, 10.262, 8.2096], [4.1048, 0.0, 0.0], [4.1048, 2.0524, 2.0524], [6.1572, 0.0, 2.0524], [6.1572, 2.0524, 0.0], [4.1048, 0.0, 4.1048], [4.1048, 2.0524, 6.1572], [6.1572, 0.0, 6.1572], [6.1572, 2.0524, 4.1048], [4.1048, 0.0, 8.2096], [4.1048, 2.0524, 10.262], [6.1572, 0.0, 10.262], [6.1572, 2.0524, 8.2096], [4.1048, 4.1048, 0.0], [4.1048, 6.1572, 2.0524], [6.1572, 4.1048, 2.0524], [6.1572, 6.1572, 0.0], [4.1048, 4.1048, 4.1048], [4.1048, 6.1572, 6.1572], [6.1572, 4.1048, 6.1572], [6.1572, 6.1572, 4.1048], [4.1048, 4.1048, 8.2096], [4.1048, 6.1572, 10.262], [6.1572, 4.1048, 10.262], [6.1572, 6.1572, 8.2096], [4.1048, 8.2096, 0.0], [4.1048, 10.262, 2.0524], [6.1572, 8.2096, 2.0524], [6.1572, 10.262, 0.0], [4.1048, 8.2096, 4.1048], [4.1048, 10.262, 6.1572], [6.1572, 8.2096, 6.1572], [6.1572, 10.262, 4.1048], [4.1048, 8.2096, 8.2096], [4.1048, 10.262, 10.262], [6.1572, 8.2096, 10.262], [6.1572, 10.262, 8.2096], [8.2096, 0.0, 0.0], [8.2096, 2.0524, 2.0524], [10.262, 0.0, 2.0524], [10.262, 2.0524, 0.0], [8.2096, 0.0, 4.1048], [8.2096, 2.0524, 6.1572], [10.262, 0.0, 6.1572], [10.262, 2.0524, 4.1048], [8.2096, 0.0, 8.2096], [8.2096, 2.0524, 10.262], [10.262, 0.0, 10.262], [10.262, 2.0524, 8.2096], [8.2096, 4.1048, 0.0], [8.2096, 6.1572, 2.0524], [10.262, 4.1048, 2.0524], [10.262, 6.1572, 0.0], [8.2096, 4.1048, 4.1048], [8.2096, 6.1572, 6.1572], [10.262, 4.1048, 6.1572], [10.262, 6.1572, 4.1048], [8.2096, 4.1048, 8.2096], [8.2096, 6.1572, 10.262], [10.262, 4.1048, 10.262], [10.262, 6.1572, 8.2096], [8.2096, 8.2096, 0.0], [8.2096, 10.262, 2.0524], [10.262, 8.2096, 2.0524], [10.262, 10.262, 0.0], [8.2096, 8.2096, 4.1048], [8.2096, 10.262, 6.1572], [10.262, 8.2096, 6.1572], [10.262, 10.262, 4.1048], [8.2096, 8.2096, 8.2096], [8.2096, 10.262, 10.262], [10.262, 8.2096, 10.262], [10.262, 10.262, 8.2096]]}, "relaxed_by_dft_angstrom": {"symbols": ["Ag", "Ag", "Ag", "Ag", "Ag", "Ag", "Ag", "Ag", "Ag", "Ag", "Ag", "Ag", "Ag", "Ag", "Ag", "Ag", "Ag", "Ag", "Ag", "Ag", "Ag", "Ag", "Ag", "Ag", "Ag", "Ag", "Ag", "Ag", "Ag", "Ag", "Ag", "Ag", "Ag", "Ag", "Ag", "Ag", "Ag", "Ag", "Ag", "Ag", "Ag", "Ag", "Ag", "Ag", "Ag", "Ag", "Ag", "Ag", "Ag", "Ag", "Ag", "Ag", "Ag", "Ag", "Ag", "Ag", "Ag", "Ag", "Ag", "Ag", "Ag", "Ag", "Ag", "Ag", "Ag", "Ag", "Ag", "Ag", "Ag", "Ag", "Ag", "Ag", "Ag", "Ag", "Ag", "Ag", "Ag", "Ag", "Ag", "Ag", "Ag", "Ag", "Ag", "Ag", "Ag", "Ag", "Ag", "Ag", "Ag", "Ag", "Ag", "Ag", "Ag", "Ag", "Ag", "Ag", "Ag", "Ag", "Ag", "Ag", "Ag", "Ag", "Ag", "Ag", "Ag", "Ag", "Ag", "Ag"], "cell": [[12.3144, 0.0, 0.0], [0.0, 12.3144, 0.0], [0.0, 0.0, 12.3144]], "positions": [[0.0, 0.0, 0.0], [0.0, 2.0524, 2.0524], [2.0524, 0.0, 2.0524], [2.0524, 2.0524, 0.0], [0.0, 0.0, 4.1048], [0.0, 2.0524, 6.1572], [2.0524, 0.0, 6.1572], [2.0524, 2.0524, 4.1048], [0.0, 0.0, 8.2096], [0.0, 2.0524, 10.262], [2.0524, 0.0, 10.262], [2.0524, 2.0524, 8.2096], [0.0, 4.1048, 0.0], [0.0, 6.1572, 2.0524], [2.0524, 4.1048, 2.0524], [2.0524, 6.1572, 0.0], [0.0, 4.1048, 4.1048], [0.0, 6.1572, 6.1572], [2.0524, 4.1048, 6.1572], [2.0524, 6.1572, 4.1048], [0.0, 4.1048, 8.2096], [0.0, 6.1572, 10.262], [2.0524, 4.1048, 10.262], [2.0524, 6.1572, 8.2096], [0.0, 8.2096, 0.0], [0.0, 10.262, 2.0524], [2.0524, 8.2096, 2.0524], [2.0524, 10.262, 0.0], [0.0, 8.2096, 4.1048], [0.0, 10.262, 6.1572], [2.0524, 8.2096, 6.1572], [2.0524, 10.262, 4.1048], [0.0, 8.2096, 8.2096], [0.0, 10.262, 10.262], [2.0524, 8.2096, 10.262], [2.0524, 10.262, 8.2096], [4.1048, 0.0, 0.0], [4.1048, 2.0524, 2.0524], [6.1572, 0.0, 2.0524], [6.1572, 2.0524, 0.0], [4.1048, 0.0, 4.1048], [4.1048, 2.0524, 6.1572], [6.1572, 0.0, 6.1572], [6.1572, 2.0524, 4.1048], [4.1048, 0.0, 8.2096], [4.1048, 2.0524, 10.262], [6.1572, 0.0, 10.262], [6.1572, 2.0524, 8.2096], [4.1048, 4.1048, 0.0], [4.1048, 6.1572, 2.0524], [6.1572, 4.1048, 2.0524], [6.1572, 6.1572, 0.0], [4.1048, 4.1048, 4.1048], [4.1048, 6.1572, 6.1572], [6.1572, 4.1048, 6.1572], [6.1572, 6.1572, 4.1048], [4.1048, 4.1048, 8.2096], [4.1048, 6.1572, 10.262], [6.1572, 4.1048, 10.262], [6.1572, 6.1572, 8.2096], [4.1048, 8.2096, 0.0], [4.1048, 10.262, 2.0524], [6.1572, 8.2096, 2.0524], [6.1572, 10.262, 0.0], [4.1048, 8.2096, 4.1048], [4.1048, 10.262, 6.1572], [6.1572, 8.2096, 6.1572], [6.1572, 10.262, 4.1048], [4.1048, 8.2096, 8.2096], [4.1048, 10.262, 10.262], [6.1572, 8.2096, 10.262], [6.1572, 10.262, 8.2096], [8.2096, 0.0, 0.0], [8.2096, 2.0524, 2.0524], [10.262, 0.0, 2.0524], [10.262, 2.0524, 0.0], [8.2096, 0.0, 4.1048], [8.2096, 2.0524, 6.1572], [10.262, 0.0, 6.1572], [10.262, 2.0524, 4.1048], [8.2096, 0.0, 8.2096], [8.2096, 2.0524, 10.262], [10.262, 0.0, 10.262], [10.262, 2.0524, 8.2096], [8.2096, 4.1048, 0.0], [8.2096, 6.1572, 2.0524], [10.262, 4.1048, 2.0524], [10.262, 6.1572, 0.0], [8.2096, 4.1048, 4.1048], [8.2096, 6.1572, 6.1572], [10.262, 4.1048, 6.1572], [10.262, 6.1572, 4.1048], [8.2096, 4.1048, 8.2096], [8.2096, 6.1572, 10.262], [10.262, 4.1048, 10.262], [10.262, 6.1572, 8.2096], [8.2096, 8.2096, 0.0], [8.2096, 10.262, 2.0524], [10.262, 8.2096, 2.0524], [10.262, 10.262, 0.0], [8.2096, 8.2096, 4.1048], [8.2096, 10.262, 6.1572], [10.262, 8.2096, 6.1572], [10.262, 10.262, 4.1048], [8.2096, 8.2096, 8.2096], [8.2096, 10.262, 10.262], [10.262, 8.2096, 10.262], [10.262, 10.262, 8.2096]]}}, {"cell": "grain with one Pb", "site": "in place of one Ag, 12 neighbours at 2.98 Å and the next at 4.11", "energy_from_the_grain_eV": 0.0, "k_mesh": [6, 6, 6], "energy_eV": -825541.9837181929, "stress_GPa": [[-0.536, -0.0, -0.0], [-0.0, -0.536, -0.0], [-0.0, -0.0, -0.536]], "total_site_moment_bohr_magnetons": 0.0, "start_made_by": "relaxation in the learned potential PET-OMat", "start_angstrom": {"symbols": ["Pb", "Ag", "Ag", "Ag", "Ag", "Ag", "Ag", "Ag", "Ag", "Ag", "Ag", "Ag", "Ag", "Ag", "Ag", "Ag", "Ag", "Ag", "Ag", "Ag", "Ag", "Ag", "Ag", "Ag", "Ag", "Ag", "Ag", "Ag", "Ag", "Ag", "Ag", "Ag", "Ag", "Ag", "Ag", "Ag", "Ag", "Ag", "Ag", "Ag", "Ag", "Ag", "Ag", "Ag", "Ag", "Ag", "Ag", "Ag", "Ag", "Ag", "Ag", "Ag", "Ag", "Ag", "Ag", "Ag", "Ag", "Ag", "Ag", "Ag", "Ag", "Ag", "Ag", "Ag", "Ag", "Ag", "Ag", "Ag", "Ag", "Ag", "Ag", "Ag", "Ag", "Ag", "Ag", "Ag", "Ag", "Ag", "Ag", "Ag", "Ag", "Ag", "Ag", "Ag", "Ag", "Ag", "Ag", "Ag", "Ag", "Ag", "Ag", "Ag", "Ag", "Ag", "Ag", "Ag", "Ag", "Ag", "Ag", "Ag", "Ag", "Ag", "Ag", "Ag", "Ag", "Ag", "Ag", "Ag"], "cell": [[12.3144, 0.0, 0.0], [0.0, 12.3144, 0.0], [0.0, 0.0, 12.3144]], "positions": [[0.001141, 0.002503, 0.005775], [0.001141, 2.111554, 2.114826], [2.110192, 0.002503, 2.114826], [2.110192, 2.111554, 0.005775], [0.001141, 0.002503, 4.119237], [0.001141, 2.05765, 6.162975], [2.056289, 0.002503, 6.162975], [2.062691, 2.064053, 4.125194], [0.001141, 0.002503, 8.206713], [0.001141, 2.111554, 10.211124], [2.110192, 0.002503, 10.211124], [2.062691, 2.064053, 8.200756], [0.001141, 4.115965, 0.005775], [0.001141, 6.159703, 2.060922], [2.062691, 4.121922, 2.067325], [2.056289, 6.159703, 0.005775], [0.001141, 4.123933, 4.127205], [0.001141, 6.159703, 6.162975], [2.058371, 4.112047, 6.162975], [2.058371, 6.159703, 4.115319], [0.001141, 4.123933, 8.198746], [0.001141, 6.159703, 10.265028], [2.062691, 4.121922, 10.258625], [2.058371, 6.159703, 8.210631], [0.001141, 8.203441, 0.005775], [0.001141, 10.207853, 2.114826], [2.062691, 8.197485, 2.067325], [2.110192, 10.207853, 0.005775], [0.001141, 8.195474, 4.127205], [0.001141, 10.261756, 6.162975], [2.058371, 8.207359, 6.162975], [2.062691, 10.255353, 4.125194], [0.001141, 8.195474, 8.198746], [0.001141, 10.207853, 10.211124], [2.062691, 8.197485, 10.258625], [2.062691, 10.255353, 8.200756], [4.114604, 0.002503, 0.005775], [4.12056, 2.064053, 2.067325], [6.158341, 0.002503, 2.060922], [6.158341, 2.05765, 0.005775], [4.122571, 0.002503, 4.127205], [4.110685, 2.059733, 6.162975], [6.158341, 0.002503, 6.162975], [6.158341, 2.059733, 4.115319], [4.122571, 0.002503, 8.198746], [4.12056, 2.064053, 10.258625], [6.158341, 0.002503, 10.265028], [6.158341, 2.059733, 8.210631], [4.122571, 4.123933, 0.005775], [4.110685, 6.159703, 2.063005], [6.158341, 4.112047, 2.063005], [6.158341, 6.159703, 0.005775], [4.110291, 4.111652, 4.114924], [4.10907, 6.159703, 6.162975], [6.158341, 4.110432, 6.162975], [6.158341, 6.159703, 4.113704], [4.110291, 4.111652, 8.211026], [4.110685, 6.159703, 10.262946], [6.158341, 4.112047, 10.262946], [6.158341, 6.159703, 8.212247], [4.122571, 8.195474, 0.005775], [4.12056, 10.255353, 2.067325], [6.158341, 8.207359, 2.063005], [6.158341, 10.261756, 0.005775], [4.110291, 8.207754, 4.114924], [4.110685, 10.259674, 6.162975], [6.158341, 8.208975, 6.162975], [6.158341, 10.259674, 4.115319], [4.110291, 8.207754, 8.211026], [4.12056, 10.255353, 10.258625], [6.158341, 8.207359, 10.262946], [6.158341, 10.259674, 8.210631], [8.202079, 0.002503, 0.005775], [8.196123, 2.064053, 2.067325], [10.206491, 0.002503, 2.114826], [10.206491, 2.111554, 0.005775], [8.194112, 0.002503, 4.127205], [8.205998, 2.059733, 6.162975], [10.260394, 0.002503, 6.162975], [10.253992, 2.064053, 4.125194], [8.194112, 0.002503, 8.198746], [8.196123, 2.064053, 10.258625], [10.206491, 0.002503, 10.211124], [10.253992, 2.064053, 8.200756], [8.194112, 4.123933, 0.005775], [8.205998, 6.159703, 2.063005], [10.253992, 4.121922, 2.067325], [10.260394, 6.159703, 0.005775], [8.206392, 4.111652, 4.114924], [8.207613, 6.159703, 6.162975], [10.258312, 4.112047, 6.162975], [10.258312, 6.159703, 4.115319], [8.206392, 4.111652, 8.211026], [8.205998, 6.159703, 10.262946], [10.253992, 4.121922, 10.258625], [10.258312, 6.159703, 8.210631], [8.194112, 8.195474, 0.005775], [8.196123, 10.255353, 2.067325], [10.253992, 8.197485, 2.067325], [10.206491, 10.207853, 0.005775], [8.206392, 8.207754, 4.114924], [8.205998, 10.259674, 6.162975], [10.258312, 8.207359, 6.162975], [10.253992, 10.255353, 4.125194], [8.206392, 8.207754, 8.211026], [8.196123, 10.255353, 10.258625], [10.253992, 8.197485, 10.258625], [10.253992, 10.255353, 8.200756]]}, "relaxed_by_dft_angstrom": {"symbols": ["Pb", "Ag", "Ag", "Ag", "Ag", "Ag", "Ag", "Ag", "Ag", "Ag", "Ag", "Ag", "Ag", "Ag", "Ag", "Ag", "Ag", "Ag", "Ag", "Ag", "Ag", "Ag", "Ag", "Ag", "Ag", "Ag", "Ag", "Ag", "Ag", "Ag", "Ag", "Ag", "Ag", "Ag", "Ag", "Ag", "Ag", "Ag", "Ag", "Ag", "Ag", "Ag", "Ag", "Ag", "Ag", "Ag", "Ag", "Ag", "Ag", "Ag", "Ag", "Ag", "Ag", "Ag", "Ag", "Ag", "Ag", "Ag", "Ag", "Ag", "Ag", "Ag", "Ag", "Ag", "Ag", "Ag", "Ag", "Ag", "Ag", "Ag", "Ag", "Ag", "Ag", "Ag", "Ag", "Ag", "Ag", "Ag", "Ag", "Ag", "Ag", "Ag", "Ag", "Ag", "Ag", "Ag", "Ag", "Ag", "Ag", "Ag", "Ag", "Ag", "Ag", "Ag", "Ag", "Ag", "Ag", "Ag", "Ag", "Ag", "Ag", "Ag", "Ag", "Ag", "Ag", "Ag", "Ag", "Ag"], "cell": [[12.3144, 0.0, 0.0], [0.0, 12.3144, 0.0], [0.0, 0.0, 12.3144]], "positions": [[0.001141, 0.002503, 0.005775], [0.001141, 2.111554, 2.114826], [2.110192, 0.002503, 2.114826], [2.110192, 2.111554, 0.005775], [0.001141, 0.002503, 4.119237], [0.001141, 2.05765, 6.162975], [2.056288, 0.002503, 6.162975], [2.062691, 2.064053, 4.125194], [0.001141, 0.002503, 8.206713], [0.001141, 2.111554, 10.211124], [2.110192, 0.002503, 10.211124], [2.062691, 2.064053, 8.200756], [0.001141, 4.115965, 0.005775], [0.001141, 6.159703, 2.060922], [2.062691, 4.121922, 2.067325], [2.056288, 6.159703, 0.005775], [0.001141, 4.123933, 4.127205], [0.001141, 6.159703, 6.162975], [2.058371, 4.112047, 6.162975], [2.058371, 6.159703, 4.115319], [0.001141, 4.123933, 8.198746], [0.001141, 6.159703, 10.265028], [2.062691, 4.121922, 10.258625], [2.058371, 6.159703, 8.210631], [0.001141, 8.203441, 0.005775], [0.001141, 10.207852, 2.114826], [2.062691, 8.197484, 2.067325], [2.110192, 10.207852, 0.005775], [0.001141, 8.195474, 4.127205], [0.001141, 10.261756, 6.162975], [2.058371, 8.207359, 6.162975], [2.062691, 10.255353, 4.125194], [0.001141, 8.195474, 8.198746], [0.001141, 10.207852, 10.211124], [2.062691, 8.197484, 10.258625], [2.062691, 10.255353, 8.200756], [4.114603, 0.002503, 0.005775], [4.12056, 2.064053, 2.067325], [6.158341, 0.002503, 2.060922], [6.158341, 2.05765, 0.005775], [4.122571, 0.002503, 4.127205], [4.110685, 2.059733, 6.162975], [6.158341, 0.002503, 6.162975], [6.158341, 2.059733, 4.115319], [4.122571, 0.002503, 8.198746], [4.12056, 2.064053, 10.258625], [6.158341, 0.002503, 10.265028], [6.158341, 2.059733, 8.210631], [4.122571, 4.123933, 0.005775], [4.110685, 6.159703, 2.063005], [6.158341, 4.112047, 2.063005], [6.158341, 6.159703, 0.005775], [4.110291, 4.111652, 4.114924], [4.10907, 6.159703, 6.162975], [6.158341, 4.110432, 6.162975], [6.158341, 6.159703, 4.113704], [4.110291, 4.111652, 8.211026], [4.110685, 6.159703, 10.262946], [6.158341, 4.112047, 10.262946], [6.158341, 6.159703, 8.212247], [4.122571, 8.195474, 0.005775], [4.12056, 10.255353, 2.067325], [6.158341, 8.207359, 2.063005], [6.158341, 10.261756, 0.005775], [4.110291, 8.207754, 4.114924], [4.110685, 10.259674, 6.162975], [6.158341, 8.208975, 6.162975], [6.158341, 10.259674, 4.115319], [4.110291, 8.207754, 8.211026], [4.12056, 10.255353, 10.258625], [6.158341, 8.207359, 10.262946], [6.158341, 10.259674, 8.210631], [8.202079, 0.002503, 0.005775], [8.196123, 2.064053, 2.067325], [10.206491, 0.002503, 2.114826], [10.206491, 2.111554, 0.005775], [8.194112, 0.002503, 4.127205], [8.205997, 2.059733, 6.162975], [10.260394, 0.002503, 6.162975], [10.253992, 2.064053, 4.125194], [8.194112, 0.002503, 8.198746], [8.196123, 2.064053, 10.258625], [10.206491, 0.002503, 10.211124], [10.253992, 2.064053, 8.200756], [8.194112, 4.123933, 0.005775], [8.205997, 6.159703, 2.063005], [10.253992, 4.121922, 2.067325], [10.260394, 6.159703, 0.005775], [8.206392, 4.111652, 4.114924], [8.207613, 6.159703, 6.162975], [10.258312, 4.112047, 6.162975], [10.258312, 6.159703, 4.115319], [8.206392, 4.111652, 8.211026], [8.205997, 6.159703, 10.262946], [10.253992, 4.121922, 10.258625], [10.258312, 6.159703, 8.210631], [8.194112, 8.195474, 0.005775], [8.196123, 10.255353, 2.067325], [10.253992, 8.197484, 2.067325], [10.206491, 10.207852, 0.005775], [8.206392, 8.207754, 4.114924], [8.205997, 10.259674, 6.162975], [10.258312, 8.207359, 6.162975], [10.253992, 10.255353, 4.125194], [8.206392, 8.207754, 8.211026], [8.196123, 10.255353, 10.258625], [10.253992, 8.197484, 10.258625], [10.253992, 10.255353, 8.200756]]}}, {"cell": "clean Σ5(210) tilt boundary", "dft_version": "0.2.0", "k_mesh": [4, 4, 2], "energy_eV": -669141.2362920506, "stress_GPa": [[1.3057, 0.0132, -0.051], [0.0132, 1.2014, -0.0034], [-0.051, -0.0034, -0.1308]], "total_site_moment_bohr_magnetons": 0.0, "start_made_by": "relaxation in the learned potential PET-OMat", "start_angstrom": {"symbols": ["Ag", "Ag", "Ag", "Ag", "Ag", "Ag", "Ag", "Ag", "Ag", "Ag", "Ag", "Ag", "Ag", "Ag", "Ag", "Ag", "Ag", "Ag", "Ag", "Ag", "Ag", "Ag", "Ag", "Ag", "Ag", "Ag", "Ag", "Ag", "Ag", "Ag", "Ag", "Ag", "Ag", "Ag", "Ag", "Ag", "Ag", "Ag", "Ag", "Ag", "Ag", "Ag", "Ag", "Ag", "Ag", "Ag", "Ag", "Ag", "Ag", "Ag", "Ag", "Ag", "Ag", "Ag", "Ag", "Ag", "Ag", "Ag", "Ag", "Ag", "Ag", "Ag", "Ag", "Ag", "Ag", "Ag", "Ag", "Ag", "Ag", "Ag", "Ag", "Ag", "Ag", "Ag", "Ag", "Ag", "Ag", "Ag", "Ag", "Ag", "Ag", "Ag", "Ag", "Ag", "Ag", "Ag", "Ag", "Ag"], "cell": [[8.2096, 0.0, 0.0], [0.0, 9.178612, 0.0], [-2.086607, -0.99435, 21.018016]], "positions": [[4.089024, 8.256293, 16.627989], [6.142003, 0.903099, 17.234686], [4.088238, 2.681106, 18.264628], [4.086568, -0.025591, 19.234458], [6.138613, 1.785437, 20.091038], [6.138216, -0.969937, 21.029287], [2.067226, 1.858345, 0.949521], [4.119271, 3.669373, 1.806101], [4.117601, 0.962676, 2.775931], [2.063837, 2.740683, 3.805873], [2.064415, -0.023205, 4.41257], [4.09485, 1.889257, 15.314004], [6.152598, 3.696164, 14.006377], [2.047159, 0.931087, 13.394127], [4.10083, 2.707846, 12.372194], [4.102263, 0.012988, 11.399989], [2.05052, 1.821891, 10.520279], [4.103576, 3.630794, 9.64057], [4.10501, 0.935936, 8.668365], [6.158681, 2.712695, 7.646432], [2.053241, -0.052382, 7.034182], [4.11099, 1.754525, 5.726555], [6.141424, 3.666987, 16.627989], [-0.015197, 5.492405, 17.234686], [6.140638, 7.270412, 18.264628], [6.138968, 4.563715, 19.234458], [-0.018587, 6.374743, 20.091038], [-0.018984, 3.619369, 21.029287], [4.119626, 6.447651, 0.949521], [6.171671, 8.258678, 1.806101], [6.170001, 5.551982, 2.775931], [4.116237, 7.329989, 3.805873], [4.116815, 4.566101, 4.41257], [6.14725, 6.478562, 15.314004], [-0.004602, 8.28547, 14.006377], [4.099559, 5.520393, 13.394127], [6.15323, 7.297152, 12.372194], [6.154663, 4.602294, 11.399989], [4.10292, 6.411197, 10.520279], [6.155976, 8.2201, 9.64057], [6.15741, 5.525242, 8.668365], [0.001481, 7.302001, 7.646432], [4.105641, 4.536924, 7.034182], [6.16339, 6.343831, 5.726555], [-0.015776, 8.256293, 16.627989], [2.037203, 0.903099, 17.234686], [-0.016562, 2.681106, 18.264628], [-0.018232, -0.025591, 19.234458], [2.033813, 1.785437, 20.091038], [2.033416, -0.969937, 21.029287], [6.172026, 1.858345, 0.949521], [0.014471, 3.669373, 1.806101], [0.012801, 0.962676, 2.775931], [6.168637, 2.740683, 3.805873], [6.169215, -0.023205, 4.41257], [-0.00995, 1.889257, 15.314004], [2.047798, 3.696164, 14.006377], [6.151959, 0.931087, 13.394127], [-0.00397, 2.707846, 12.372194], [-0.002537, 0.012988, 11.399989], [6.15532, 1.821891, 10.520279], [-0.001224, 3.630794, 9.64057], [0.00021, 0.935936, 8.668365], [2.053881, 2.712695, 7.646432], [6.158041, -0.052382, 7.034182], [0.00619, 1.754525, 5.726555], [2.036624, 3.666987, 16.627989], [4.089603, 5.492405, 17.234686], [2.035838, 7.270412, 18.264628], [2.034168, 4.563715, 19.234458], [4.086213, 6.374743, 20.091038], [4.085816, 3.619369, 21.029287], [0.014826, 6.447651, 0.949521], [2.066871, 8.258678, 1.806101], [2.065201, 5.551982, 2.775931], [0.011437, 7.329989, 3.805873], [0.012015, 4.566101, 4.41257], [2.04245, 6.478562, 15.314004], [4.100198, 8.28547, 14.006377], [-0.005241, 5.520393, 13.394127], [2.04843, 7.297152, 12.372194], [2.049863, 4.602294, 11.399989], [-0.00188, 6.411197, 10.520279], [2.051176, 8.2201, 9.64057], [2.05261, 5.525242, 8.668365], [4.106281, 7.302001, 7.646432], [0.000841, 4.536924, 7.034182], [2.05859, 6.343831, 5.726555]]}, "relaxed_by_dft_angstrom": {"symbols": ["Ag", "Ag", "Ag", "Ag", "Ag", "Ag", "Ag", "Ag", "Ag", "Ag", "Ag", "Ag", "Ag", "Ag", "Ag", "Ag", "Ag", "Ag", "Ag", "Ag", "Ag", "Ag", "Ag", "Ag", "Ag", "Ag", "Ag", "Ag", "Ag", "Ag", "Ag", "Ag", "Ag", "Ag", "Ag", "Ag", "Ag", "Ag", "Ag", "Ag", "Ag", "Ag", "Ag", "Ag", "Ag", "Ag", "Ag", "Ag", "Ag", "Ag", "Ag", "Ag", "Ag", "Ag", "Ag", "Ag", "Ag", "Ag", "Ag", "Ag", "Ag", "Ag", "Ag", "Ag", "Ag", "Ag", "Ag", "Ag", "Ag", "Ag", "Ag", "Ag", "Ag", "Ag", "Ag", "Ag", "Ag", "Ag", "Ag", "Ag", "Ag", "Ag", "Ag", "Ag", "Ag", "Ag", "Ag", "Ag"], "cell": [[8.2096, 0.0, 0.0], [0.0, 9.178612, 0.0], [-2.086607, -0.99435, 21.018016]], "positions": [[4.089024, 8.256293, 16.627989], [6.142003, 0.903099, 17.234686], [4.088238, 2.681106, 18.264628], [4.086568, -0.025591, 19.234458], [6.138613, 1.785437, 20.091038], [6.138216, -0.969937, 21.029287], [2.067226, 1.858345, 0.949521], [4.119271, 3.669373, 1.806101], [4.117601, 0.962676, 2.775931], [2.063837, 2.740683, 3.805873], [2.064415, -0.023205, 4.41257], [4.09485, 1.889257, 15.314004], [6.152598, 3.696164, 14.006377], [2.047159, 0.931087, 13.394127], [4.10083, 2.707846, 12.372194], [4.102263, 0.012988, 11.399989], [2.05052, 1.821891, 10.520279], [4.103576, 3.630794, 9.64057], [4.10501, 0.935936, 8.668365], [6.158681, 2.712695, 7.646432], [2.053241, -0.052382, 7.034182], [4.11099, 1.754525, 5.726555], [6.141424, 3.666987, 16.627989], [-0.015197, 5.492405, 17.234686], [6.140638, 7.270412, 18.264628], [6.138968, 4.563715, 19.234458], [-0.018587, 6.374743, 20.091038], [-0.018984, 3.619369, 21.029287], [4.119626, 6.447651, 0.949521], [6.171671, 8.258679, 1.806101], [6.170001, 5.551982, 2.775931], [4.116237, 7.329989, 3.805873], [4.116815, 4.566101, 4.41257], [6.14725, 6.478563, 15.314004], [-0.004602, 8.28547, 14.006377], [4.099559, 5.520393, 13.394127], [6.15323, 7.297152, 12.372194], [6.154663, 4.602294, 11.399989], [4.10292, 6.411197, 10.520279], [6.155976, 8.2201, 9.64057], [6.15741, 5.525242, 8.668365], [0.001481, 7.302001, 7.646432], [4.105641, 4.536924, 7.034182], [6.16339, 6.343831, 5.726555], [-0.015776, 8.256293, 16.627989], [2.037203, 0.903099, 17.234686], [-0.016562, 2.681106, 18.264628], [-0.018232, -0.025591, 19.234458], [2.033813, 1.785437, 20.091038], [2.033416, -0.969937, 21.029287], [6.172026, 1.858345, 0.949521], [0.014471, 3.669373, 1.806101], [0.012801, 0.962676, 2.775931], [6.168637, 2.740683, 3.805873], [6.169215, -0.023205, 4.41257], [-0.00995, 1.889257, 15.314004], [2.047798, 3.696164, 14.006377], [6.151959, 0.931087, 13.394127], [-0.00397, 2.707846, 12.372194], [-0.002537, 0.012988, 11.399989], [6.15532, 1.821891, 10.520279], [-0.001224, 3.630794, 9.64057], [0.00021, 0.935936, 8.668365], [2.053881, 2.712695, 7.646432], [6.158041, -0.052382, 7.034182], [0.00619, 1.754525, 5.726555], [2.036624, 3.666987, 16.627989], [4.089603, 5.492405, 17.234686], [2.035838, 7.270412, 18.264628], [2.034168, 4.563715, 19.234458], [4.086213, 6.374743, 20.091038], [4.085816, 3.619369, 21.029287], [0.014826, 6.447651, 0.949521], [2.066871, 8.258679, 1.806101], [2.065201, 5.551982, 2.775931], [0.011437, 7.329989, 3.805873], [0.012015, 4.566101, 4.41257], [2.04245, 6.478563, 15.314004], [4.100198, 8.28547, 14.006377], [-0.005241, 5.520393, 13.394127], [2.04843, 7.297152, 12.372194], [2.049863, 4.602294, 11.399989], [-0.00188, 6.411197, 10.520279], [2.051176, 8.2201, 9.64057], [2.05261, 5.525242, 8.668365], [4.106281, 7.302001, 7.646432], [0.000841, 4.536924, 7.034182], [2.05859, 6.343831, 5.726555]]}}, {"cell": "Σ5(210) tilt boundary with one Pb", "site": "in place of one Ag, 0.0 Å from site 3, 12 neighbours at 3.07–3.16 Å and the next at 4.09", "energy_from_the_grain_eV": -0.535, "k_mesh": [4, 4, 2], "energy_eV": -673458.2551296144, "stress_GPa": [[0.7887, 0.0123, -0.0347], [0.0123, 0.6536, -0.0254], [-0.0347, -0.0254, -0.6963]], "total_site_moment_bohr_magnetons": 0.0, "start_made_by": "relaxation in the learned potential PET-OMat", "start_angstrom": {"symbols": ["Ag", "Ag", "Ag", "Ag", "Ag", "Ag", "Ag", "Ag", "Ag", "Ag", "Ag", "Ag", "Ag", "Ag", "Ag", "Ag", "Ag", "Ag", "Ag", "Ag", "Ag", "Ag", "Ag", "Ag", "Ag", "Ag", "Ag", "Ag", "Ag", "Ag", "Ag", "Ag", "Ag", "Ag", "Ag", "Ag", "Ag", "Ag", "Ag", "Ag", "Ag", "Ag", "Ag", "Ag", "Ag", "Ag", "Ag", "Ag", "Ag", "Ag", "Ag", "Ag", "Ag", "Ag", "Ag", "Pb", "Ag", "Ag", "Ag", "Ag", "Ag", "Ag", "Ag", "Ag", "Ag", "Ag", "Ag", "Ag", "Ag", "Ag", "Ag", "Ag", "Ag", "Ag", "Ag", "Ag", "Ag", "Ag", "Ag", "Ag", "Ag", "Ag", "Ag", "Ag", "Ag", "Ag", "Ag", "Ag"], "cell": [[8.2096, 0.0, 0.0], [0.0, 9.178612, 0.0], [-2.086607, -0.99435, 21.018016]], "positions": [[4.087159, 8.250064, 16.634252], [6.095753, 0.882585, 17.358293], [4.087163, 2.691291, 18.338246], [4.086319, -0.045033, 19.274039], [6.138068, 1.788725, 20.143653], [6.14213, -0.970043, 21.048176], [2.06627, 1.864567, 0.973259], [4.118178, 3.67863, 1.831984], [4.116396, 0.973477, 2.786966], [2.063388, 2.756136, 3.823316], [2.064696, -0.007316, 4.41633], [4.094647, 1.839095, 15.319353], [6.086028, 3.708688, 13.995346], [2.093264, 0.909607, 13.280004], [4.102122, 2.713055, 12.313464], [4.10353, -0.006646, 11.365625], [2.051444, 1.825856, 10.473664], [4.104475, 3.636387, 9.611594], [4.105127, 0.940619, 8.649504], [6.158179, 2.724759, 7.62009], [2.051128, -0.044736, 7.031925], [4.111192, 1.759919, 5.724001], [6.071986, 3.679972, 16.652489], [-0.017431, 5.462338, 17.24137], [6.142045, 7.25735, 18.286716], [6.134966, 4.567708, 19.269011], [-0.018922, 6.373599, 20.105583], [-0.019844, 3.634035, 21.074907], [4.11765, 6.458386, 0.977865], [6.170471, 8.268817, 1.821283], [6.169582, 5.570932, 2.797715], [4.116233, 7.347636, 3.826989], [4.117532, 4.581958, 4.419902], [6.138149, 6.461444, 15.318084], [-0.003255, 8.2352, 13.994343], [4.100591, 5.541607, 13.36025], [6.156827, 7.281244, 12.35883], [6.151289, 4.602447, 11.380065], [4.104086, 6.410566, 10.497385], [6.165723, 8.219475, 9.631288], [6.160103, 5.533893, 8.657699], [0.001684, 7.312008, 7.643502], [4.105214, 4.555364, 7.030197], [6.163687, 6.35759, 5.731482], [-0.017413, 8.209793, 16.645479], [2.079857, 0.883076, 17.358096], [-0.017733, 2.718284, 18.347771], [-0.018507, -0.026249, 19.254853], [2.033617, 1.788509, 20.143013], [2.028207, -0.969764, 21.048224], [6.171006, 1.862079, 0.977195], [0.014017, 3.678533, 1.83168], [0.013279, 0.973228, 2.787401], [6.168414, 2.755986, 3.822309], [6.16846, -0.00623, 4.417213], [-0.010623, 1.898236, 15.319887], [2.116664, 3.707039, 13.997137], [6.108973, 0.910234, 13.280553], [-0.001969, 2.740622, 12.306527], [-0.001557, 0.013706, 11.388506], [6.156532, 1.825812, 10.4741], [0.00012, 3.641034, 9.612323], [0.00067, 0.945228, 8.65299], [2.054666, 2.724701, 7.619451], [6.16002, -0.045129, 7.032796], [0.006429, 1.762014, 5.723389], [2.102996, 3.681629, 16.654227], [4.088165, 5.51622, 17.28039], [2.032428, 7.257144, 18.286766], [2.036973, 4.567599, 19.26922], [4.085985, 6.373403, 20.122075], [4.084862, 3.630098, 21.073953], [0.015201, 6.458275, 0.978104], [2.066076, 8.267132, 1.818866], [2.06573, 5.570918, 2.800198], [0.010966, 7.348576, 3.825738], [0.011122, 4.583145, 4.417084], [2.050678, 6.461094, 15.318277], [4.10192, 8.277699, 14.005183], [-0.003713, 5.486941, 13.400832], [2.048034, 7.281448, 12.358664], [2.055621, 4.602293, 11.380611], [-0.0005, 6.406665, 10.520427], [2.043103, 8.219501, 9.630964], [2.050292, 5.534249, 8.657556], [4.105799, 7.314862, 7.64152], [0.00043, 4.551879, 7.026612], [2.05791, 6.356531, 5.731653]]}, "relaxed_by_dft_angstrom": {"symbols": ["Ag", "Ag", "Ag", "Ag", "Ag", "Ag", "Ag", "Ag", "Ag", "Ag", "Ag", "Ag", "Ag", "Ag", "Ag", "Ag", "Ag", "Ag", "Ag", "Ag", "Ag", "Ag", "Ag", "Ag", "Ag", "Ag", "Ag", "Ag", "Ag", "Ag", "Ag", "Ag", "Ag", "Ag", "Ag", "Ag", "Ag", "Ag", "Ag", "Ag", "Ag", "Ag", "Ag", "Ag", "Ag", "Ag", "Ag", "Ag", "Ag", "Ag", "Ag", "Ag", "Ag", "Ag", "Ag", "Pb", "Ag", "Ag", "Ag", "Ag", "Ag", "Ag", "Ag", "Ag", "Ag", "Ag", "Ag", "Ag", "Ag", "Ag", "Ag", "Ag", "Ag", "Ag", "Ag", "Ag", "Ag", "Ag", "Ag", "Ag", "Ag", "Ag", "Ag", "Ag", "Ag", "Ag", "Ag", "Ag"], "cell": [[8.2096, 0.0, 0.0], [0.0, 9.178612, 0.0], [-2.086607, -0.99435, 21.018016]], "positions": [[4.088067, 8.247796, 16.632482], [6.100947, 0.877057, 17.355534], [4.087607, 2.687955, 18.322789], [4.086782, -0.045424, 19.272871], [6.13734, 1.78613, 20.140687], [6.142785, -0.970914, 21.048389], [2.06514, 1.865883, 0.979769], [4.117367, 3.6806, 1.83471], [4.116364, 0.980571, 2.788721], [2.063202, 2.76865, 3.835491], [2.065596, 0.000506, 4.417223], [4.095107, 1.833254, 15.319403], [6.104142, 3.699134, 14.000124], [2.091465, 0.905991, 13.282337], [4.101514, 2.714302, 12.324265], [4.102332, -0.004155, 11.366195], [2.051157, 1.825687, 10.473935], [4.103858, 3.634123, 9.615069], [4.104244, 0.943533, 8.642236], [6.158434, 2.731575, 7.607798], [2.048707, -0.040964, 7.027412], [4.109867, 1.782215, 5.722927], [6.095552, 3.669266, 16.648644], [-0.01712, 5.461709, 17.240823], [6.141384, 7.252518, 18.283647], [6.1336, 4.561086, 19.267726], [-0.018716, 6.36939, 20.105298], [-0.020264, 3.632511, 21.078172], [4.116659, 6.456805, 0.97828], [6.171559, 8.269931, 1.818999], [6.16901, 5.57608, 2.801309], [4.117112, 7.357836, 3.829938], [4.118403, 4.591254, 4.424529], [6.142576, 6.453626, 15.318774], [-0.001933, 8.233624, 13.998354], [4.100962, 5.527337, 13.374922], [6.155576, 7.278704, 12.361041], [6.15196, 4.600118, 11.379595], [4.104066, 6.407209, 10.499351], [6.165226, 8.218755, 9.634554], [6.160412, 5.533408, 8.655278], [0.000562, 7.318606, 7.639643], [4.103023, 4.559115, 7.028845], [6.162906, 6.37469, 5.73169], [-0.015697, 8.207262, 16.644156], [2.075631, 0.876714, 17.355998], [-0.018315, 2.719656, 18.353326], [-0.018501, -0.027554, 19.255533], [2.033956, 1.785811, 20.14119], [2.027501, -0.97166, 21.047109], [6.17192, 1.863453, 0.982799], [0.014649, 3.679692, 1.832906], [0.014015, 0.980367, 2.793034], [6.169687, 2.768296, 3.831339], [6.167806, 0.004324, 4.417766], [-0.010171, 1.85571, 15.317543], [2.099078, 3.69739, 14.002543], [6.11165, 0.905469, 13.280987], [-0.001498, 2.742618, 12.303274], [-0.001577, 0.015154, 11.388045], [6.156053, 1.826259, 10.472554], [-0.000436, 3.639763, 9.610582], [3.1e-05, 0.945738, 8.64953], [2.053001, 2.730955, 7.610476], [6.161071, -0.041341, 7.028266], [0.008218, 1.776795, 5.724716], [2.081431, 3.669878, 16.650699], [4.089305, 5.499948, 17.260138], [2.033909, 7.251705, 18.283678], [2.038421, 4.56161, 19.267994], [4.086033, 6.369036, 20.117348], [4.085116, 3.626533, 21.073462], [0.01542, 6.457015, 0.979205], [2.065257, 8.26871, 1.817087], [2.065615, 5.573983, 2.805222], [0.011136, 7.359274, 3.834866], [0.010578, 4.592641, 4.420201], [2.046264, 6.452332, 15.31897], [4.101032, 8.275324, 14.008841], [-0.003168, 5.487079, 13.400984], [2.048519, 7.279212, 12.361021], [2.054344, 4.599415, 11.381027], [-0.001813, 6.405274, 10.515197], [2.042322, 8.219112, 9.633288], [2.049309, 5.533784, 8.658464], [4.105174, 7.32087, 7.636308], [0.002335, 4.557837, 7.022832], [2.059078, 6.372774, 5.729567]]}}, {"cell": "Σ5(210) tilt boundary with one Pb", "site": "in place of one Ag, 0.5 Å from site 2, 15 neighbours at 2.88–3.76 Å and the next at 4.12", "energy_from_the_grain_eV": -0.384, "k_mesh": [4, 4, 2], "energy_eV": -673458.1148621234, "stress_GPa": [[0.7328, 0.0142, -0.031], [0.0142, 0.4828, 0.1472], [-0.031, 0.1472, -0.4492]], "total_site_moment_bohr_magnetons": 0.0, "start_made_by": "relaxation in the learned potential PET-OMat", "start_angstrom": {"symbols": ["Ag", "Ag", "Ag", "Ag", "Ag", "Ag", "Ag", "Ag", "Ag", "Pb", "Ag", "Ag", "Ag", "Ag", "Ag", "Ag", "Ag", "Ag", "Ag", "Ag", "Ag", "Ag", "Ag", "Ag", "Ag", "Ag", "Ag", "Ag", "Ag", "Ag", "Ag", "Ag", "Ag", "Ag", "Ag", "Ag", "Ag", "Ag", "Ag", "Ag", "Ag", "Ag", "Ag", "Ag", "Ag", "Ag", "Ag", "Ag", "Ag", "Ag", "Ag", "Ag", "Ag", "Ag", "Ag", "Ag", "Ag", "Ag", "Ag", "Ag", "Ag", "Ag", "Ag", "Ag", "Ag", "Ag", "Ag", "Ag", "Ag", "Ag", "Ag", "Ag", "Ag", "Ag", "Ag", "Ag", "Ag", "Ag", "Ag", "Ag", "Ag", "Ag", "Ag", "Ag", "Ag", "Ag", "Ag", "Ag"], "cell": [[8.2096, 0.0, 0.0], [0.0, 9.178612, 0.0], [-2.086607, -0.99435, 21.018016]], "positions": [[4.087711, 8.326485, 16.628826], [6.142828, 0.972767, 17.240706], [4.088051, 2.755288, 18.245502], [4.087174, 0.066599, 19.226602], [6.140668, 1.883627, 20.082316], [6.139787, -0.857778, 21.007009], [2.066293, 1.977599, 0.941498], [4.144031, 3.791391, 1.787464], [4.123402, 1.055288, 2.759547], [2.063235, 2.927697, 4.242936], [2.064566, -0.007412, 4.424991], [4.095304, 1.878887, 15.316619], [6.152355, 3.604525, 13.995479], [2.047391, 0.832558, 13.425713], [4.100418, 2.608248, 12.377054], [4.101859, -0.098066, 11.42254], [2.051342, 1.710818, 10.550048], [4.101404, 3.526026, 9.639977], [4.105913, 0.803877, 8.71804], [6.157569, 2.605708, 7.742784], [2.052211, -0.166971, 7.055532], [4.218022, 1.596049, 5.853938], [6.140229, 3.731299, 16.610989], [-0.016058, 5.56122, 17.228893], [6.139443, 7.350338, 18.255173], [6.147979, 4.651247, 19.207211], [-0.017989, 6.475952, 20.06727], [-0.01915, 3.719967, 21.019219], [4.101156, 6.563365, 0.907769], [6.171341, 8.391596, 1.766971], [6.170084, 5.705209, 2.655436], [4.130167, 7.462141, 3.748698], [4.267013, 4.784268, 4.396535], [6.144715, 6.464464, 15.317598], [-0.004909, 8.185173, 14.014113], [4.099446, 5.422247, 13.408112], [6.153625, 7.189448, 12.386173], [6.154953, 4.500719, 11.391791], [4.102252, 6.297642, 10.528098], [6.156292, 8.095311, 9.667455], [6.156749, 5.415161, 8.651048], [0.014093, 7.177821, 7.672896], [4.098724, 4.399913, 7.004865], [6.164593, 6.412824, 5.755617], [-0.016455, 8.324222, 16.626406], [2.034888, 0.972934, 17.240342], [-0.017396, 2.760727, 18.253692], [-0.018041, 0.067237, 19.221381], [2.032179, 1.883261, 20.08137], [2.03175, -0.85709, 21.00731], [6.171689, 1.974505, 0.939285], [-0.01045, 3.79156, 1.788008], [0.006944, 1.055474, 2.760263], [6.168257, 2.806031, 3.82951], [6.168754, 0.039848, 4.422655], [-0.009813, 1.879825, 15.316789], [2.048874, 3.602975, 13.999068], [6.152394, 0.833378, 13.428497], [-0.002167, 2.608983, 12.377642], [-0.001143, -0.097597, 11.421963], [6.155321, 1.709559, 10.56096], [0.001917, 3.526297, 9.641588], [-0.000785, 0.805036, 8.718853], [2.053168, 2.58245, 7.704753], [6.159067, -0.181436, 7.069198], [-0.103361, 1.598479, 5.855303], [2.035231, 3.731951, 16.613416], [4.088588, 5.560419, 17.237012], [2.036688, 7.350587, 18.255498], [2.025826, 4.651165, 19.207514], [4.08657, 6.470517, 20.072352], [4.08581, 3.725236, 20.9712], [0.032983, 6.563182, 0.90763], [2.066292, 8.385116, 1.775957], [2.065998, 5.689743, 2.769781], [-0.001576, 7.462215, 3.747466], [-0.138871, 4.784967, 4.396705], [2.04439, 6.465032, 15.3177], [4.100487, 8.185395, 14.015793], [-0.003918, 5.422342, 13.411649], [2.04906, 7.191617, 12.384416], [2.050726, 4.499328, 11.395736], [-1.2e-05, 6.297753, 10.529765], [2.051886, 8.101154, 9.660474], [2.052797, 5.407285, 8.658057], [4.093894, 7.178614, 7.671182], [0.00477, 4.399208, 7.006198], [2.058741, 6.361266, 5.712464]]}, "relaxed_by_dft_angstrom": {"symbols": ["Ag", "Ag", "Ag", "Ag", "Ag", "Ag", "Ag", "Ag", "Ag", "Pb", "Ag", "Ag", "Ag", "Ag", "Ag", "Ag", "Ag", "Ag", "Ag", "Ag", "Ag", "Ag", "Ag", "Ag", "Ag", "Ag", "Ag", "Ag", "Ag", "Ag", "Ag", "Ag", "Ag", "Ag", "Ag", "Ag", "Ag", "Ag", "Ag", "Ag", "Ag", "Ag", "Ag", "Ag", "Ag", "Ag", "Ag", "Ag", "Ag", "Ag", "Ag", "Ag", "Ag", "Ag", "Ag", "Ag", "Ag", "Ag", "Ag", "Ag", "Ag", "Ag", "Ag", "Ag", "Ag", "Ag", "Ag", "Ag", "Ag", "Ag", "Ag", "Ag", "Ag", "Ag", "Ag", "Ag", "Ag", "Ag", "Ag", "Ag", "Ag", "Ag", "Ag", "Ag", "Ag", "Ag", "Ag", "Ag"], "cell": [[8.2096, 0.0, 0.0], [0.0, 9.178612, 0.0], [-2.086607, -0.99435, 21.018016]], "positions": [[4.087417, 8.32494, 16.623511], [6.141009, 0.969405, 17.230605], [4.087249, 2.759491, 18.243221], [4.086542, 0.070222, 19.225883], [6.141579, 1.884837, 20.078003], [6.141702, -0.857109, 21.004206], [2.066951, 1.978952, 0.942577], [4.131658, 3.790774, 1.790176], [4.116836, 1.060666, 2.75601], [2.062109, 2.925005, 4.233628], [2.064715, -0.00283, 4.426837], [4.093211, 1.86879, 15.318094], [6.154719, 3.590261, 13.998814], [2.048027, 0.82, 13.437264], [4.100108, 2.602119, 12.379339], [4.101753, -0.097956, 11.422677], [2.04973, 1.71037, 10.550222], [4.100488, 3.525106, 9.643849], [4.103498, 0.804839, 8.715272], [6.157377, 2.614249, 7.742891], [2.051828, -0.166547, 7.050642], [4.221673, 1.613936, 5.854955], [6.142273, 3.727656, 16.609674], [-0.015614, 5.558218, 17.222454], [6.139319, 7.351576, 18.248843], [6.147286, 4.65308, 19.210123], [-0.018708, 6.476967, 20.067089], [-0.019525, 3.720789, 21.022125], [4.10384, 6.564507, 0.911899], [6.170745, 8.393057, 1.768483], [6.169653, 5.696099, 2.666029], [4.132079, 7.469498, 3.7573], [4.251932, 4.78666, 4.39986], [6.146052, 6.452394, 15.317585], [-0.00264, 8.173405, 14.017976], [4.101405, 5.408103, 13.414931], [6.154737, 7.184757, 12.387876], [6.155626, 4.498504, 11.391616], [4.100885, 6.297706, 10.531997], [6.156864, 8.098766, 9.666827], [6.157143, 5.418764, 8.648315], [0.011272, 7.183935, 7.670873], [4.093751, 4.404692, 7.005233], [6.164806, 6.411427, 5.753725], [-0.015864, 8.328175, 16.623514], [2.036832, 0.970459, 17.232418], [-0.016982, 2.758966, 18.249298], [-0.017343, 0.068418, 19.223823], [2.031557, 1.88503, 20.07823], [2.030138, -0.856174, 21.004808], [6.170657, 1.980054, 0.943336], [0.001193, 3.791684, 1.790894], [0.013506, 1.060302, 2.754489], [6.169155, 2.822101, 3.819151], [6.168941, 0.058831, 4.415472], [-0.007796, 1.865041, 15.314575], [2.049249, 3.591372, 14.001678], [6.153972, 0.820638, 13.442222], [-0.000879, 2.602277, 12.379832], [-0.001209, -0.098122, 11.422979], [6.156352, 1.709048, 10.563684], [0.001874, 3.525904, 9.64291], [0.000187, 0.805801, 8.716624], [2.052977, 2.585946, 7.699522], [6.158388, -0.175813, 7.058038], [-0.10489, 1.618332, 5.85587], [2.034155, 3.729846, 16.610014], [4.088705, 5.554197, 17.226101], [2.03558, 7.350035, 18.25036], [2.025724, 4.652023, 19.210258], [4.086299, 6.474005, 20.070222], [4.085726, 3.726173, 20.980553], [0.028855, 6.565122, 0.913457], [2.067224, 8.385, 1.778183], [2.065459, 5.696675, 2.770262], [-0.003178, 7.470668, 3.757882], [-0.124659, 4.788809, 4.400406], [2.043667, 6.450986, 15.314489], [4.100995, 8.171363, 14.016279], [-0.003203, 5.409277, 13.421202], [2.048728, 7.185261, 12.38458], [2.049765, 4.496326, 11.3963], [0.000884, 6.297165, 10.533539], [2.050688, 8.100779, 9.662405], [2.051566, 5.405405, 8.657449], [4.095086, 7.184524, 7.669265], [0.009251, 4.403539, 7.004862], [2.057541, 6.385759, 5.708912]]}}, {"cell": "Σ5(210) tilt boundary with one Pb", "site": "in place of one Ag, 0.2 Å from site 1, with like sites only 2.62 Å apart, 10 neighbours at 2.68–3.23 Å and the next at 3.93", "energy_from_the_grain_eV": -0.296, "k_mesh": [4, 4, 2], "energy_eV": -673458.0164504092, "stress_GPa": [[0.7372, 0.0136, -0.0292], [0.0136, 0.5408, 0.0476], [-0.0292, 0.0476, -0.6917]], "total_site_moment_bohr_magnetons": 0.0, "start_made_by": "relaxation in the learned potential PET-OMat", "start_angstrom": {"symbols": ["Ag", "Ag", "Ag", "Ag", "Ag", "Ag", "Ag", "Ag", "Ag", "Ag", "Ag", "Ag", "Ag", "Ag", "Ag", "Ag", "Ag", "Ag", "Ag", "Ag", "Ag", "Ag", "Ag", "Ag", "Ag", "Ag", "Ag", "Ag", "Ag", "Ag", "Ag", "Ag", "Ag", "Ag", "Ag", "Ag", "Ag", "Ag", "Ag", "Ag", "Ag", "Ag", "Ag", "Ag", "Ag", "Ag", "Ag", "Ag", "Ag", "Ag", "Ag", "Ag", "Ag", "Ag", "Ag", "Ag", "Ag", "Ag", "Ag", "Ag", "Ag", "Ag", "Ag", "Ag", "Ag", "Ag", "Ag", "Ag", "Ag", "Ag", "Ag", "Ag", "Ag", "Ag", "Ag", "Ag", "Ag", "Ag", "Pb", "Ag", "Ag", "Ag", "Ag", "Ag", "Ag", "Ag", "Ag", "Ag"], "cell": [[8.2096, 0.0, 0.0], [0.0, 9.178612, 0.0], [-2.086607, -0.99435, 21.018016]], "positions": [[4.089306, 8.091963, 16.775137], [6.118074, 0.826211, 17.231523], [4.089268, 2.607479, 18.279397], [4.087329, -0.080807, 19.296081], [6.140226, 1.719082, 20.107865], [6.141765, -1.025013, 21.064511], [2.067912, 1.807577, 0.965608], [4.119149, 3.624911, 1.817551], [4.117387, 0.926636, 2.791026], [2.065391, 2.709459, 3.805594], [2.065808, -0.053343, 4.41993], [4.093455, 2.100311, 15.320651], [6.17623, 3.779056, 14.015166], [1.9605, 1.062726, 13.322605], [4.099226, 2.787484, 12.364326], [4.101831, 0.099123, 11.344389], [2.04588, 1.900345, 10.479231], [4.102094, 3.697767, 9.629115], [4.103877, 1.010734, 8.64261], [6.160181, 2.784055, 7.612739], [2.05016, 0.013814, 7.031428], [4.109735, 1.770041, 5.720626], [6.179148, 3.595406, 16.645131], [-0.014628, 5.41781, 17.311597], [6.172751, 7.194448, 18.326109], [6.14278, 4.485076, 19.2607], [-0.01678, 6.303666, 20.1436], [-0.017533, 3.554505, 21.04599], [4.125361, 6.393753, 0.965945], [6.172566, 8.212185, 1.818002], [6.171486, 5.511899, 2.785122], [4.117924, 7.298302, 3.807502], [4.115856, 4.536805, 4.415521], [6.222237, 6.387321, 15.387704], [-0.005866, 8.345592, 14.016089], [4.098641, 5.555045, 13.38527], [6.174995, 7.356947, 12.344015], [6.146192, 4.670384, 11.388495], [4.102023, 6.480675, 10.509493], [6.159463, 8.284869, 9.620163], [6.15189, 5.591774, 8.660246], [-0.000872, 7.369141, 7.623926], [4.10341, 4.603392, 7.03136], [6.160398, 6.358951, 5.722881], [-0.015187, 8.196816, 16.645717], [2.06123, 0.826247, 17.231507], [-0.015033, 2.585993, 18.289807], [-0.016622, -0.093954, 19.259272], [2.035036, 1.719356, 20.109021], [2.031755, -1.025642, 21.064989], [6.172315, 1.812792, 0.981033], [0.016288, 3.624918, 1.815164], [0.015644, 0.927399, 2.791246], [6.169001, 2.711628, 3.812249], [6.17098, -0.054041, 4.412781], [-0.010545, 1.879318, 15.330844], [2.021009, 3.779716, 14.015606], [6.23797, 1.063224, 13.319702], [-0.004332, 2.829136, 12.318416], [-0.003647, 0.081966, 11.377175], [6.157621, 1.90102, 10.479372], [-0.002015, 3.705237, 9.610485], [-0.002307, 1.004284, 8.649945], [2.049279, 2.784007, 7.613488], [6.156607, 0.014048, 7.02622], [0.006882, 1.770001, 5.719826], [2.001338, 3.595212, 16.645395], [4.089635, 5.361773, 17.273181], [2.005994, 7.194819, 18.325789], [2.034233, 4.485272, 19.260166], [4.088197, 6.311251, 20.104114], [4.086741, 3.558801, 21.042613], [0.011132, 6.394143, 0.966305], [2.067273, 8.21175, 1.830629], [2.067297, 5.513323, 2.781044], [0.012049, 7.297199, 3.809111], [0.016028, 4.534965, 4.410526], [1.96403, 6.387697, 15.387716], [4.100985, 8.446732, 14.118508], [-0.007331, 5.597474, 13.362339], [2.025253, 7.35677, 12.345995], [2.055822, 4.670451, 11.38872], [-0.002524, 6.473525, 10.495207], [2.045238, 8.28354, 9.6228], [2.054486, 5.592277, 8.659747], [4.104375, 7.369705, 7.627813], [-0.001119, 4.613167, 7.02359], [2.06097, 6.360414, 5.72271]]}, "relaxed_by_dft_angstrom": {"symbols": ["Ag", "Ag", "Ag", "Ag", "Ag", "Ag", "Ag", "Ag", "Ag", "Ag", "Ag", "Ag", "Ag", "Ag", "Ag", "Ag", "Ag", "Ag", "Ag", "Ag", "Ag", "Ag", "Ag", "Ag", "Ag", "Ag", "Ag", "Ag", "Ag", "Ag", "Ag", "Ag", "Ag", "Ag", "Ag", "Ag", "Ag", "Ag", "Ag", "Ag", "Ag", "Ag", "Ag", "Ag", "Ag", "Ag", "Ag", "Ag", "Ag", "Ag", "Ag", "Ag", "Ag", "Ag", "Ag", "Ag", "Ag", "Ag", "Ag", "Ag", "Ag", "Ag", "Ag", "Ag", "Ag", "Ag", "Ag", "Ag", "Ag", "Ag", "Ag", "Ag", "Ag", "Ag", "Ag", "Ag", "Ag", "Ag", "Pb", "Ag", "Ag", "Ag", "Ag", "Ag", "Ag", "Ag", "Ag", "Ag"], "cell": [[8.2096, 0.0, 0.0], [0.0, 9.178612, 0.0], [-2.086607, -0.99435, 21.018016]], "positions": [[4.089306, 8.091963, 16.775137], [6.118074, 0.826211, 17.231523], [4.089268, 2.607479, 18.279397], [4.087329, -0.080807, 19.296081], [6.140226, 1.719082, 20.107865], [6.141765, -1.025013, 21.064511], [2.067912, 1.807577, 0.965608], [4.119149, 3.624911, 1.817551], [4.117387, 0.926636, 2.791026], [2.065391, 2.709459, 3.805594], [2.065808, -0.053343, 4.41993], [4.093455, 2.100311, 15.320651], [6.17623, 3.779056, 14.015166], [1.9605, 1.062726, 13.322605], [4.099226, 2.787484, 12.364326], [4.101831, 0.099123, 11.344389], [2.04588, 1.900345, 10.479231], [4.102094, 3.697767, 9.629115], [4.103877, 1.010734, 8.64261], [6.160181, 2.784055, 7.612739], [2.05016, 0.013814, 7.031428], [4.109735, 1.770041, 5.720626], [6.179148, 3.595406, 16.645131], [-0.014628, 5.41781, 17.311597], [6.172751, 7.194448, 18.326109], [6.14278, 4.485076, 19.2607], [-0.01678, 6.303666, 20.1436], [-0.017533, 3.554505, 21.04599], [4.125361, 6.393753, 0.965945], [6.172566, 8.212185, 1.818002], [6.171486, 5.511899, 2.785122], [4.117924, 7.298302, 3.807502], [4.115856, 4.536805, 4.415521], [6.222237, 6.387321, 15.387704], [-0.005866, 8.345592, 14.016089], [4.098641, 5.555045, 13.38527], [6.174995, 7.356947, 12.344015], [6.146192, 4.670384, 11.388495], [4.102023, 6.480675, 10.509493], [6.159463, 8.284869, 9.620163], [6.15189, 5.591774, 8.660246], [-0.000872, 7.369141, 7.623926], [4.10341, 4.603392, 7.03136], [6.160398, 6.358951, 5.722881], [-0.015187, 8.196816, 16.645717], [2.06123, 0.826247, 17.231507], [-0.015033, 2.585993, 18.289807], [-0.016622, -0.093954, 19.259272], [2.035036, 1.719356, 20.109021], [2.031755, -1.025642, 21.064989], [6.172315, 1.812792, 0.981033], [0.016288, 3.624918, 1.815164], [0.015644, 0.927399, 2.791246], [6.169001, 2.711628, 3.812249], [6.17098, -0.054041, 4.412781], [-0.010545, 1.879318, 15.330844], [2.021009, 3.779716, 14.015606], [6.23797, 1.063224, 13.319702], [-0.004332, 2.829136, 12.318416], [-0.003647, 0.081966, 11.377175], [6.157621, 1.90102, 10.479372], [-0.002015, 3.705237, 9.610485], [-0.002307, 1.004284, 8.649945], [2.049279, 2.784007, 7.613488], [6.156607, 0.014048, 7.02622], [0.006882, 1.770001, 5.719826], [2.001338, 3.595212, 16.645395], [4.089635, 5.361773, 17.273181], [2.005994, 7.194819, 18.325789], [2.034233, 4.485272, 19.260166], [4.088197, 6.311251, 20.104114], [4.086741, 3.558801, 21.042613], [0.011132, 6.394143, 0.966305], [2.067273, 8.21175, 1.830629], [2.067297, 5.513323, 2.781044], [0.012049, 7.297199, 3.809111], [0.016028, 4.534965, 4.410526], [1.96403, 6.387697, 15.387716], [4.100985, 8.446732, 14.118508], [-0.007331, 5.597474, 13.362339], [2.025253, 7.35677, 12.345995], [2.055822, 4.670451, 11.38872], [-0.002524, 6.473525, 10.495207], [2.045238, 8.28354, 9.6228], [2.054486, 5.592277, 8.659747], [4.104375, 7.369705, 7.627813], [-0.001119, 4.613167, 7.02359], [2.06097, 6.360414, 5.72271]]}}, {"cell": "clean Σ9(221) tilt boundary", "dft_version": "0.2.0", "k_mesh": [4, 4, 2], "energy_eV": -729973.9654584253, "stress_GPa": [[0.9094, 0.0, -0.0], [0.0, -0.1898, 0.0012], [-0.0, 0.0012, -0.1653]], "total_site_moment_bohr_magnetons": 0.0, "start_made_by": "relaxation in the learned potential PET-OMat", "start_angstrom": {"symbols": ["Ag", "Ag", "Ag", "Ag", "Ag", "Ag", "Ag", "Ag", "Ag", "Ag", "Ag", "Ag", "Ag", "Ag", "Ag", "Ag", "Ag", "Ag", "Ag", "Ag", "Ag", "Ag", "Ag", "Ag", "Ag", "Ag", "Ag", "Ag", "Ag", "Ag", "Ag", "Ag", "Ag", "Ag", "Ag", "Ag", "Ag", "Ag", "Ag", "Ag", "Ag", "Ag", "Ag", "Ag", "Ag", "Ag", "Ag", "Ag", "Ag", "Ag", "Ag", "Ag", "Ag", "Ag", "Ag", "Ag", "Ag", "Ag", "Ag", "Ag", "Ag", "Ag", "Ag", "Ag", "Ag", "Ag", "Ag", "Ag", "Ag", "Ag", "Ag", "Ag", "Ag", "Ag", "Ag", "Ag", "Ag", "Ag", "Ag", "Ag", "Ag", "Ag", "Ag", "Ag", "Ag", "Ag", "Ag", "Ag", "Ag", "Ag", "Ag", "Ag", "Ag", "Ag", "Ag", "Ag"], "cell": [[8.707596, 0.0, -0.0], [-0.0, 8.707596, -0.0], [0.0, -0.87076, 22.539511]], "positions": [[0.721107, 5.164327, 16.982692], [2.172373, 0.85327, 18.207372], [0.721107, 3.188183, 18.85959], [2.172373, 5.669962, 19.395938], [0.721107, -0.659623, 20.12996], [2.172373, 1.745143, 20.911504], [0.721107, 4.210205, 21.51801], [2.172373, 6.636723, 22.15543], [0.721107, 1.18628, 0.41057], [2.172373, 3.612797, 1.04799], [0.721107, 6.07786, 1.654497], [2.172373, 8.482626, 2.43604], [0.721107, 2.153041, 3.170062], [2.172373, 4.634819, 3.706411], [0.721107, 6.969732, 4.358628], [2.172373, 2.658675, 5.583309], [2.172373, 7.520952, 16.382705], [0.721107, 1.277627, 15.784224], [2.172373, 3.648886, 15.05628], [0.721107, 6.07953, 14.312937], [2.172373, -0.187838, 13.683051], [0.721107, 2.218915, 13.018023], [2.172373, 4.634779, 12.289835], [0.721107, 7.057175, 11.613167], [2.172373, 0.765828, 10.952833], [0.721107, 3.188224, 10.276165], [2.172373, 5.604088, 9.547977], [0.721107, 8.010841, 8.882949], [2.172373, 1.743473, 8.253064], [0.721107, 4.174116, 7.50972], [2.172373, 6.545376, 6.781776], [0.721107, 0.302051, 6.183296], [3.623639, 5.164327, 16.982692], [5.074905, 0.85327, 18.207372], [3.623639, 3.188183, 18.85959], [5.074905, 5.669962, 19.395938], [3.623639, -0.659623, 20.12996], [5.074905, 1.745143, 20.911504], [3.623639, 4.210205, 21.51801], [5.074905, 6.636723, 22.15543], [3.623639, 1.18628, 0.41057], [5.074905, 3.612797, 1.04799], [3.623639, 6.07786, 1.654497], [5.074905, 8.482626, 2.43604], [3.623639, 2.153041, 3.170062], [5.074905, 4.634819, 3.706411], [3.623639, 6.969732, 4.358628], [5.074905, 2.658675, 5.583309], [5.074905, 7.520952, 16.382705], [3.623639, 1.277627, 15.784224], [5.074905, 3.648886, 15.05628], [3.623639, 6.07953, 14.312937], [5.074905, -0.187838, 13.683051], [3.623639, 2.218915, 13.018023], [5.074905, 4.634779, 12.289835], [3.623639, 7.057175, 11.613167], [5.074905, 0.765828, 10.952833], [3.623639, 3.188224, 10.276165], [5.074905, 5.604088, 9.547977], [3.623639, 8.010841, 8.882949], [5.074905, 1.743473, 8.253064], [3.623639, 4.174116, 7.50972], [5.074905, 6.545376, 6.781776], [3.623639, 0.302051, 6.183296], [6.526171, 5.164327, 16.982692], [7.977437, 0.85327, 18.207372], [6.526171, 3.188183, 18.85959], [7.977437, 5.669962, 19.395938], [6.526171, -0.659623, 20.12996], [7.977437, 1.745143, 20.911504], [6.526171, 4.210205, 21.51801], [7.977437, 6.636723, 22.15543], [6.526171, 1.18628, 0.41057], [7.977437, 3.612797, 1.04799], [6.526171, 6.07786, 1.654497], [7.977437, 8.482626, 2.43604], [6.526171, 2.153041, 3.170062], [7.977437, 4.634819, 3.706411], [6.526171, 6.969732, 4.358628], [7.977437, 2.658675, 5.583309], [7.977437, 7.520952, 16.382705], [6.526171, 1.277627, 15.784224], [7.977437, 3.648886, 15.05628], [6.526171, 6.07953, 14.312937], [7.977437, -0.187838, 13.683051], [6.526171, 2.218915, 13.018023], [7.977437, 4.634779, 12.289835], [6.526171, 7.057175, 11.613167], [7.977437, 0.765828, 10.952833], [6.526171, 3.188224, 10.276165], [7.977437, 5.604088, 9.547977], [6.526171, 8.010841, 8.882949], [7.977437, 1.743473, 8.253064], [6.526171, 4.174116, 7.50972], [7.977437, 6.545376, 6.781776], [6.526171, 0.302051, 6.183296]]}, "relaxed_by_dft_angstrom": {"symbols": ["Ag", "Ag", "Ag", "Ag", "Ag", "Ag", "Ag", "Ag", "Ag", "Ag", "Ag", "Ag", "Ag", "Ag", "Ag", "Ag", "Ag", "Ag", "Ag", "Ag", "Ag", "Ag", "Ag", "Ag", "Ag", "Ag", "Ag", "Ag", "Ag", "Ag", "Ag", "Ag", "Ag", "Ag", "Ag", "Ag", "Ag", "Ag", "Ag", "Ag", "Ag", "Ag", "Ag", "Ag", "Ag", "Ag", "Ag", "Ag", "Ag", "Ag", "Ag", "Ag", "Ag", "Ag", "Ag", "Ag", "Ag", "Ag", "Ag", "Ag", "Ag", "Ag", "Ag", "Ag", "Ag", "Ag", "Ag", "Ag", "Ag", "Ag", "Ag", "Ag", "Ag", "Ag", "Ag", "Ag", "Ag", "Ag", "Ag", "Ag", "Ag", "Ag", "Ag", "Ag", "Ag", "Ag", "Ag", "Ag", "Ag", "Ag", "Ag", "Ag", "Ag", "Ag", "Ag", "Ag"], "cell": [[8.707596, 0.0, 0.0], [0.0, 8.707596, 0.0], [0.0, -0.87076, 22.539511]], "positions": [[0.721107, 5.164327, 16.982692], [2.172373, 0.85327, 18.207372], [0.721107, 3.188183, 18.85959], [2.172373, 5.669962, 19.395938], [0.721107, -0.659623, 20.12996], [2.172373, 1.745143, 20.911504], [0.721107, 4.210205, 21.51801], [2.172373, 6.636723, 22.15543], [0.721107, 1.18628, 0.41057], [2.172373, 3.612797, 1.04799], [0.721107, 6.07786, 1.654497], [2.172373, 8.482626, 2.43604], [0.721107, 2.153041, 3.170062], [2.172373, 4.634819, 3.706411], [0.721107, 6.969732, 4.358628], [2.172373, 2.658675, 5.583309], [2.172373, 7.520952, 16.382705], [0.721107, 1.277627, 15.784224], [2.172373, 3.648886, 15.05628], [0.721107, 6.07953, 14.312937], [2.172373, -0.187838, 13.683051], [0.721107, 2.218915, 13.018023], [2.172373, 4.634779, 12.289835], [0.721107, 7.057175, 11.613167], [2.172373, 0.765828, 10.952833], [0.721107, 3.188224, 10.276165], [2.172373, 5.604088, 9.547977], [0.721107, 8.010841, 8.882949], [2.172373, 1.743473, 8.253064], [0.721107, 4.174116, 7.50972], [2.172373, 6.545376, 6.781776], [0.721107, 0.302051, 6.183296], [3.623639, 5.164327, 16.982692], [5.074905, 0.85327, 18.207372], [3.623639, 3.188183, 18.85959], [5.074905, 5.669962, 19.395938], [3.623639, -0.659623, 20.12996], [5.074905, 1.745143, 20.911504], [3.623639, 4.210205, 21.51801], [5.074905, 6.636723, 22.15543], [3.623639, 1.18628, 0.41057], [5.074905, 3.612797, 1.04799], [3.623639, 6.07786, 1.654497], [5.074905, 8.482626, 2.43604], [3.623639, 2.153041, 3.170062], [5.074905, 4.634819, 3.706411], [3.623639, 6.969732, 4.358628], [5.074905, 2.658675, 5.583309], [5.074905, 7.520952, 16.382705], [3.623639, 1.277627, 15.784224], [5.074905, 3.648886, 15.05628], [3.623639, 6.07953, 14.312937], [5.074905, -0.187838, 13.683051], [3.623639, 2.218915, 13.018023], [5.074905, 4.634779, 12.289835], [3.623639, 7.057175, 11.613167], [5.074905, 0.765828, 10.952833], [3.623639, 3.188224, 10.276165], [5.074905, 5.604088, 9.547977], [3.623639, 8.010841, 8.882949], [5.074905, 1.743473, 8.253064], [3.623639, 4.174116, 7.50972], [5.074905, 6.545376, 6.781776], [3.623639, 0.302051, 6.183296], [6.526171, 5.164327, 16.982692], [7.977437, 0.85327, 18.207372], [6.526171, 3.188183, 18.85959], [7.977437, 5.669962, 19.395938], [6.526171, -0.659623, 20.12996], [7.977437, 1.745143, 20.911504], [6.526171, 4.210205, 21.51801], [7.977437, 6.636723, 22.15543], [6.526171, 1.18628, 0.41057], [7.977437, 3.612797, 1.04799], [6.526171, 6.07786, 1.654497], [7.977437, 8.482626, 2.43604], [6.526171, 2.153041, 3.170062], [7.977437, 4.634819, 3.706411], [6.526171, 6.969732, 4.358628], [7.977437, 2.658675, 5.583309], [7.977437, 7.520952, 16.382705], [6.526171, 1.277627, 15.784224], [7.977437, 3.648886, 15.05628], [6.526171, 6.07953, 14.312937], [7.977437, -0.187838, 13.683051], [6.526171, 2.218915, 13.018023], [7.977437, 4.634779, 12.289835], [6.526171, 7.057175, 11.613167], [7.977437, 0.765828, 10.952833], [6.526171, 3.188224, 10.276165], [7.977437, 5.604088, 9.547977], [6.526171, 8.010841, 8.882949], [7.977437, 1.743473, 8.253064], [6.526171, 4.174116, 7.50972], [7.977437, 6.545376, 6.781776], [6.526171, 0.302051, 6.183296]]}}, {"cell": "Σ9(221) tilt boundary with one Pb", "site": "in place of one Ag, 0.3 Å from site 3, with like sites only 2.90 Å apart, 11 neighbours at 2.77–3.27 Å and the next at 3.80", "energy_from_the_grain_eV": -0.105, "k_mesh": [4, 4, 2], "energy_eV": -734290.5606783638, "stress_GPa": [[0.3102, -0.0, -0.0], [-0.0, -0.7663, -0.0314], [-0.0, -0.0314, -0.589]], "total_site_moment_bohr_magnetons": 0.0, "start_made_by": "relaxation in the learned potential PET-OMat", "start_angstrom": {"symbols": ["Ag", "Ag", "Ag", "Ag", "Ag", "Ag", "Ag", "Ag", "Ag", "Ag", "Ag", "Ag", "Ag", "Ag", "Ag", "Ag", "Ag", "Ag", "Ag", "Ag", "Ag", "Ag", "Ag", "Ag", "Ag", "Ag", "Ag", "Ag", "Ag", "Ag", "Ag", "Ag", "Ag", "Ag", "Ag", "Ag", "Ag", "Ag", "Ag", "Ag", "Ag", "Ag", "Ag", "Ag", "Ag", "Ag", "Ag", "Ag", "Ag", "Ag", "Ag", "Ag", "Ag", "Ag", "Ag", "Ag", "Ag", "Ag", "Ag", "Ag", "Ag", "Ag", "Ag", "Pb", "Ag", "Ag", "Ag", "Ag", "Ag", "Ag", "Ag", "Ag", "Ag", "Ag", "Ag", "Ag", "Ag", "Ag", "Ag", "Ag", "Ag", "Ag", "Ag", "Ag", "Ag", "Ag", "Ag", "Ag", "Ag", "Ag", "Ag", "Ag", "Ag", "Ag", "Ag", "Ag"], "cell": [[8.707596, 0.0, 0.0], [0.0, 8.707596, 0.0], [0.0, -0.87076, 22.539511]], "positions": [[0.721611, 5.16336, 16.988782], [2.171512, 0.849819, 18.20901], [0.720855, 3.183331, 18.859078], [2.172181, 5.66476, 19.390674], [0.720999, -0.666758, 20.125428], [2.171951, 1.727182, 20.900021], [0.719692, 4.200926, 21.508341], [2.171875, 6.62929, 22.14028], [0.722584, 1.167476, 0.422279], [2.168151, 3.584164, 1.006967], [0.714641, 6.079205, 1.630643], [2.181508, 8.458468, 2.441559], [0.716648, 2.113811, 3.203388], [2.140213, 4.606314, 3.603681], [0.715097, 6.948628, 4.365378], [2.113246, 2.830365, 5.62006], [2.172871, 7.520917, 16.393936], [0.721257, 1.282579, 15.797028], [2.173371, 3.652558, 15.06816], [0.722327, 6.090168, 14.330787], [2.173734, -0.174614, 13.702571], [0.721131, 2.226353, 13.035218], [2.173538, 4.647974, 12.315468], [0.723586, 7.081082, 11.641005], [2.17288, 0.777669, 10.968483], [0.718528, 3.204263, 10.316678], [2.172887, 5.63425, 9.595423], [0.725622, 8.027572, 8.885012], [2.157011, 1.769167, 8.280572], [0.702909, 4.206207, 7.601022], [2.150914, 6.508059, 6.796742], [0.671616, 0.336836, 6.165891], [3.624583, 5.166682, 16.987162], [5.077654, 0.849819, 18.20901], [3.624583, 3.179565, 18.844275], [5.076985, 5.66476, 19.390674], [3.624583, -0.670626, 20.11922], [5.077215, 1.727182, 20.900021], [3.624583, 4.196514, 21.486577], [5.077292, 6.62929, 22.14028], [3.624583, 1.164909, 0.404854], [5.081016, 3.584164, 1.006967], [3.624583, 6.053733, 1.595843], [5.067658, 8.458468, 2.441559], [3.624583, 2.165102, 3.162123], [5.108953, 4.606314, 3.603681], [3.624583, 6.80364, 4.311148], [5.135921, 2.830365, 5.62006], [5.076296, 7.520917, 16.393936], [3.624583, 1.283537, 15.796675], [5.075795, 3.652558, 15.06816], [3.624583, 6.088608, 14.330082], [5.075432, -0.174614, 13.702571], [3.624583, 2.227335, 13.033622], [5.075628, 4.647974, 12.315468], [3.624583, 7.076446, 11.644868], [5.076286, 0.777669, 10.968483], [3.624583, 3.200853, 10.306779], [5.076279, 5.63425, 9.595423], [3.624583, 8.023699, 8.89929], [5.092155, 1.769167, 8.280572], [3.624583, 4.203002, 7.585649], [5.098252, 6.508059, 6.796742], [3.624583, 0.369064, 5.899162], [6.527555, 5.16336, 16.988782], [7.978381, 0.854284, 18.215027], [6.528311, 3.183331, 18.859078], [7.978381, 5.665177, 19.394509], [6.528167, -0.666758, 20.125428], [7.978381, 1.73208, 20.919005], [6.529474, 4.200926, 21.508341], [7.978381, 6.633669, 22.143387], [6.526582, 1.167476, 0.422279], [7.978381, 3.592421, 1.048785], [6.534526, 6.079205, 1.630643], [7.978381, 8.463732, 2.441649], [6.532518, 2.113811, 3.203388], [7.978381, 4.621612, 3.677895], [6.53407, 6.948628, 4.365378], [7.978381, 2.734193, 5.624358], [7.978381, 7.5216, 16.399804], [6.52791, 1.282579, 15.797028], [7.978381, 3.652303, 15.070016], [6.526839, 6.090168, 14.330787], [7.978381, -0.175966, 13.703803], [6.528036, 2.226353, 13.035218], [7.978381, 4.65163, 12.32125], [6.525581, 7.081082, 11.641005], [7.978381, 0.773751, 10.965349], [6.530638, 3.204263, 10.316678], [7.978381, 5.64427, 9.603356], [6.523545, 8.027572, 8.885012], [7.978381, 1.757042, 8.280994], [6.546258, 4.206207, 7.601022], [7.978381, 6.561552, 6.801146], [6.57755, 0.336836, 6.165891]]}, "relaxed_by_dft_angstrom": {"symbols": ["Ag", "Ag", "Ag", "Ag", "Ag", "Ag", "Ag", "Ag", "Ag", "Ag", "Ag", "Ag", "Ag", "Ag", "Ag", "Ag", "Ag", "Ag", "Ag", "Ag", "Ag", "Ag", "Ag", "Ag", "Ag", "Ag", "Ag", "Ag", "Ag", "Ag", "Ag", "Ag", "Ag", "Ag", "Ag", "Ag", "Ag", "Ag", "Ag", "Ag", "Ag", "Ag", "Ag", "Ag", "Ag", "Ag", "Ag", "Ag", "Ag", "Ag", "Ag", "Ag", "Ag", "Ag", "Ag", "Ag", "Ag", "Ag", "Ag", "Ag", "Ag", "Ag", "Ag", "Pb", "Ag", "Ag", "Ag", "Ag", "Ag", "Ag", "Ag", "Ag", "Ag", "Ag", "Ag", "Ag", "Ag", "Ag", "Ag", "Ag", "Ag", "Ag", "Ag", "Ag", "Ag", "Ag", "Ag", "Ag", "Ag", "Ag", "Ag", "Ag", "Ag", "Ag", "Ag", "Ag"], "cell": [[8.707596, 0.0, 0.0], [0.0, 8.707596, 0.0], [0.0, -0.87076, 22.539511]], "positions": [[0.721611, 5.16336, 16.988782], [2.171512, 0.849819, 18.20901], [0.720855, 3.183331, 18.859078], [2.172181, 5.66476, 19.390674], [0.720999, -0.666758, 20.125428], [2.171951, 1.727182, 20.900021], [0.719692, 4.200926, 21.508341], [2.171875, 6.62929, 22.14028], [0.722584, 1.167476, 0.422279], [2.168151, 3.584164, 1.006967], [0.714641, 6.079205, 1.630643], [2.181508, 8.458468, 2.441559], [0.716648, 2.113811, 3.203388], [2.140213, 4.606314, 3.603681], [0.715097, 6.948628, 4.365378], [2.113246, 2.830365, 5.62006], [2.172871, 7.520917, 16.393936], [0.721257, 1.282579, 15.797028], [2.173371, 3.652558, 15.06816], [0.722327, 6.090168, 14.330787], [2.173734, -0.174614, 13.702571], [0.721131, 2.226353, 13.035218], [2.173538, 4.647974, 12.315468], [0.723586, 7.081082, 11.641005], [2.17288, 0.777669, 10.968483], [0.718528, 3.204263, 10.316678], [2.172887, 5.63425, 9.595423], [0.725622, 8.027572, 8.885012], [2.157011, 1.769167, 8.280572], [0.702909, 4.206207, 7.601022], [2.150914, 6.508059, 6.796742], [0.671616, 0.336836, 6.165891], [3.624583, 5.166682, 16.987162], [5.077654, 0.849819, 18.20901], [3.624583, 3.179565, 18.844275], [5.076985, 5.66476, 19.390674], [3.624583, -0.670626, 20.11922], [5.077215, 1.727182, 20.900021], [3.624583, 4.196514, 21.486577], [5.077292, 6.62929, 22.14028], [3.624583, 1.164909, 0.404854], [5.081016, 3.584164, 1.006967], [3.624583, 6.053733, 1.595843], [5.067658, 8.458468, 2.441559], [3.624583, 2.165102, 3.162123], [5.108953, 4.606314, 3.603681], [3.624583, 6.80364, 4.311148], [5.135921, 2.830365, 5.62006], [5.076296, 7.520917, 16.393936], [3.624583, 1.283537, 15.796675], [5.075795, 3.652558, 15.06816], [3.624583, 6.088608, 14.330082], [5.075432, -0.174614, 13.702571], [3.624583, 2.227335, 13.033622], [5.075628, 4.647974, 12.315468], [3.624583, 7.076446, 11.644868], [5.076286, 0.777669, 10.968483], [3.624583, 3.200853, 10.306779], [5.076279, 5.63425, 9.595423], [3.624583, 8.023699, 8.89929], [5.092155, 1.769167, 8.280572], [3.624583, 4.203002, 7.585649], [5.098252, 6.508059, 6.796742], [3.624583, 0.369064, 5.899162], [6.527555, 5.16336, 16.988782], [7.978381, 0.854284, 18.215027], [6.528311, 3.183331, 18.859078], [7.978381, 5.665177, 19.394509], [6.528167, -0.666758, 20.125428], [7.978381, 1.73208, 20.919005], [6.529474, 4.200926, 21.508341], [7.978381, 6.633669, 22.143387], [6.526582, 1.167476, 0.422279], [7.978381, 3.592421, 1.048785], [6.534526, 6.079205, 1.630643], [7.978381, 8.463732, 2.441649], [6.532518, 2.113811, 3.203388], [7.978381, 4.621612, 3.677895], [6.53407, 6.948628, 4.365378], [7.978381, 2.734193, 5.624358], [7.978381, 7.5216, 16.399804], [6.52791, 1.282579, 15.797028], [7.978381, 3.652303, 15.070016], [6.526839, 6.090168, 14.330787], [7.978381, -0.175966, 13.703803], [6.528036, 2.226353, 13.035218], [7.978381, 4.65163, 12.32125], [6.525581, 7.081082, 11.641005], [7.978381, 0.773751, 10.965349], [6.530638, 3.204263, 10.316678], [7.978381, 5.64427, 9.603356], [6.523545, 8.027572, 8.885012], [7.978381, 1.757042, 8.280994], [6.546258, 4.206207, 7.601022], [7.978381, 6.561552, 6.801146], [6.57755, 0.336836, 6.165891]]}}, {"cell": "Σ9(221) tilt boundary with one Pb", "site": "in place of one Ag, 0.2 Å from site 5, with like sites only 2.90 Å apart, 12 neighbours at 2.91–3.35 Å and the next at 3.84", "energy_from_the_grain_eV": -0.098, "k_mesh": [4, 4, 2], "energy_eV": -734290.5553243336, "stress_GPa": [[0.2755, -0.0, -0.0], [-0.0, -0.7006, -0.0661], [-0.0, -0.0661, -0.56]], "total_site_moment_bohr_magnetons": 0.0, "start_made_by": "relaxation in the learned potential PET-OMat", "start_angstrom": {"symbols": ["Ag", "Ag", "Ag", "Pb", "Ag", "Ag", "Ag", "Ag", "Ag", "Ag", "Ag", "Ag", "Ag", "Ag", "Ag", "Ag", "Ag", "Ag", "Ag", "Ag", "Ag", "Ag", "Ag", "Ag", "Ag", "Ag", "Ag", "Ag", "Ag", "Ag", "Ag", "Ag", "Ag", "Ag", "Ag", "Ag", "Ag", "Ag", "Ag", "Ag", "Ag", "Ag", "Ag", "Ag", "Ag", "Ag", "Ag", "Ag", "Ag", "Ag", "Ag", "Ag", "Ag", "Ag", "Ag", "Ag", "Ag", "Ag", "Ag", "Ag", "Ag", "Ag", "Ag", "Ag", "Ag", "Ag", "Ag", "Ag", "Ag", "Ag", "Ag", "Ag", "Ag", "Ag", "Ag", "Ag", "Ag", "Ag", "Ag", "Ag", "Ag", "Ag", "Ag", "Ag", "Ag", "Ag", "Ag", "Ag", "Ag", "Ag", "Ag", "Ag", "Ag", "Ag", "Ag", "Ag"], "cell": [[8.707596, 0.0, 0.0], [0.0, 8.707596, 0.0], [0.0, -0.87076, 22.539511]], "positions": [[0.673868, 5.079564, 16.892033], [2.173317, 0.834053, 18.213029], [0.697133, 3.158848, 18.863491], [2.173317, 5.846925, 19.276089], [0.682826, -0.538392, 20.231128], [2.173317, 1.810631, 20.940579], [0.710323, 4.230105, 21.55977], [2.173317, 6.687707, 22.250646], [0.719962, 1.237184, 0.454473], [2.173317, 3.648552, 1.090586], [0.717894, 6.098349, 1.692309], [2.173317, 8.516258, 2.481179], [0.719991, 2.178118, 3.195332], [2.173317, 4.65448, 3.74783], [0.719321, 6.98625, 4.374233], [2.173317, 2.659916, 5.598555], [2.173317, 7.498118, 16.341255], [0.720191, 1.26511, 15.790249], [2.173317, 3.610411, 15.006328], [0.719164, 6.06221, 14.280935], [2.173317, -0.198343, 13.672368], [0.721231, 2.189663, 12.993029], [2.173317, 4.616481, 12.271067], [0.722338, 7.045101, 11.603634], [2.173317, 0.748908, 10.939865], [0.721118, 3.176393, 10.268571], [2.173317, 5.595291, 9.544758], [0.722276, 7.99928, 8.877168], [2.173317, 1.737068, 8.256948], [0.721471, 4.172317, 7.514592], [2.173317, 6.540324, 6.783167], [0.721633, 0.306651, 6.192023], [3.672766, 5.079564, 16.892033], [5.086537, 0.838344, 18.211293], [3.649501, 3.158848, 18.863491], [5.12194, 5.705549, 19.376951], [3.663808, -0.538392, 20.231128], [5.09212, 1.797324, 20.941824], [3.636312, 4.230105, 21.55977], [5.078201, 6.660155, 22.187881], [3.626672, 1.237184, 0.454473], [5.082203, 3.644685, 1.081439], [3.628741, 6.098349, 1.692309], [5.075394, 8.506648, 2.455967], [3.626643, 2.178118, 3.195332], [5.07837, 4.651509, 3.740695], [3.627313, 6.98625, 4.374233], [5.077399, 2.660832, 5.596971], [5.073107, 7.495349, 16.39023], [3.626443, 1.26511, 15.790249], [5.089521, 3.604258, 14.997594], [3.62747, 6.06221, 14.280935], [5.073248, -0.207301, 13.685235], [3.625403, 2.189663, 12.993029], [5.07931, 4.617733, 12.272162], [3.624296, 7.045101, 11.603634], [5.074564, 0.744275, 10.942019], [3.625516, 3.176393, 10.268571], [5.076353, 5.596511, 9.546652], [3.624358, 7.99928, 8.877168], [5.075674, 1.736061, 8.256241], [3.625163, 4.172317, 7.514592], [5.077176, 6.54016, 6.78349], [3.625002, 0.306651, 6.192023], [6.527115, 5.119255, 16.947346], [7.967693, 0.838344, 18.211293], [6.527115, 3.192565, 18.867237], [7.93229, 5.705549, 19.376951], [6.527115, -0.626815, 20.171434], [7.96211, 1.797324, 20.941824], [6.527115, 4.251322, 21.530757], [7.976029, 6.660155, 22.187881], [6.527115, 1.21455, 0.434868], [7.972027, 3.644685, 1.081439], [6.527115, 6.098477, 1.677938], [7.978837, 8.506648, 2.455967], [6.527115, 2.16949, 3.18853], [7.975861, 4.651509, 3.740695], [6.527115, 6.988983, 4.367752], [7.976831, 2.660832, 5.596971], [7.981123, 7.495349, 16.39023], [6.527115, 1.245991, 15.780517], [7.964709, 3.604258, 14.997594], [6.527115, 6.064587, 14.30381], [7.980982, -0.207301, 13.685235], [6.527115, 2.179709, 12.986466], [7.97492, 4.617733, 12.272162], [6.527115, 7.045533, 11.611819], [7.979666, 0.744275, 10.942019], [6.527115, 3.174333, 10.267372], [7.977878, 5.596511, 9.546652], [6.527115, 7.999139, 8.879586], [7.978556, 1.736061, 8.256241], [6.527115, 4.171693, 7.515704], [7.977054, 6.54016, 6.78349], [6.527115, 0.304907, 6.192174]]}, "relaxed_by_dft_angstrom": {"symbols": ["Ag", "Ag", "Ag", "Pb", "Ag", "Ag", "Ag", "Ag", "Ag", "Ag", "Ag", "Ag", "Ag", "Ag", "Ag", "Ag", "Ag", "Ag", "Ag", "Ag", "Ag", "Ag", "Ag", "Ag", "Ag", "Ag", "Ag", "Ag", "Ag", "Ag", "Ag", "Ag", "Ag", "Ag", "Ag", "Ag", "Ag", "Ag", "Ag", "Ag", "Ag", "Ag", "Ag", "Ag", "Ag", "Ag", "Ag", "Ag", "Ag", "Ag", "Ag", "Ag", "Ag", "Ag", "Ag", "Ag", "Ag", "Ag", "Ag", "Ag", "Ag", "Ag", "Ag", "Ag", "Ag", "Ag", "Ag", "Ag", "Ag", "Ag", "Ag", "Ag", "Ag", "Ag", "Ag", "Ag", "Ag", "Ag", "Ag", "Ag", "Ag", "Ag", "Ag", "Ag", "Ag", "Ag", "Ag", "Ag", "Ag", "Ag", "Ag", "Ag", "Ag", "Ag", "Ag", "Ag"], "cell": [[8.707596, 0.0, 0.0], [0.0, 8.707596, 0.0], [0.0, -0.87076, 22.539511]], "positions": [[0.67205, 5.083556, 16.901346], [2.173317, 0.835484, 18.217575], [0.699737, 3.165636, 18.860274], [2.173317, 5.850254, 19.278498], [0.684744, -0.542694, 20.224649], [2.173317, 1.813218, 20.936114], [0.714577, 4.235046, 21.551231], [2.173317, 6.683532, 22.246745], [0.720939, 1.232267, 0.442771], [2.173317, 3.646212, 1.093694], [0.719497, 6.095486, 1.690967], [2.173317, 8.520921, 2.47801], [0.720431, 2.171184, 3.19378], [2.173317, 4.653836, 3.760265], [0.719751, 6.987256, 4.368325], [2.173317, 2.653712, 5.595093], [2.173317, 7.495587, 16.36368], [0.721911, 1.262914, 15.795962], [2.173317, 3.60695, 15.02114], [0.719329, 6.06486, 14.289914], [2.173317, -0.200515, 13.680102], [0.72177, 2.191996, 12.993493], [2.173317, 4.616548, 12.277991], [0.72181, 7.045247, 11.60558], [2.173317, 0.749174, 10.940156], [0.721585, 3.178424, 10.261346], [2.173317, 5.592754, 9.543416], [0.72237, 7.998159, 8.873081], [2.173317, 1.733519, 8.251539], [0.720259, 4.175454, 7.497529], [2.173317, 6.534494, 6.778283], [0.721841, 0.302734, 6.182794], [3.674584, 5.083556, 16.901346], [5.086762, 0.846353, 18.213473], [3.646897, 3.165636, 18.860274], [5.123261, 5.711741, 19.37877], [3.66189, -0.542694, 20.224649], [5.090429, 1.799533, 20.93923], [3.632057, 4.235046, 21.551231], [5.07746, 6.660156, 22.192221], [3.625696, 1.232267, 0.442771], [5.080597, 3.645763, 1.081398], [3.627137, 6.095486, 1.690967], [5.075607, 8.514259, 2.461587], [3.626203, 2.171184, 3.19378], [5.078196, 4.650717, 3.751155], [3.626883, 6.987256, 4.368325], [5.077624, 2.6531, 5.592109], [5.075237, 7.497711, 16.404945], [3.624724, 1.262914, 15.795962], [5.087524, 3.598677, 15.014532], [3.627305, 6.06486, 14.289914], [5.073337, -0.2056, 13.692304], [3.624864, 2.191996, 12.993493], [5.079988, 4.616106, 12.278191], [3.624824, 7.045247, 11.60558], [5.074428, 0.746175, 10.942382], [3.625049, 3.178424, 10.261346], [5.077024, 5.594131, 9.54573], [3.624264, 7.998159, 8.873081], [5.075269, 1.73189, 8.250474], [3.626375, 4.175454, 7.497529], [5.07747, 6.535916, 6.776928], [3.624794, 0.302734, 6.182794], [6.527115, 5.119819, 16.949619], [7.967468, 0.846353, 18.213473], [6.527115, 3.195927, 18.862607], [7.93097, 5.711741, 19.37877], [6.527115, -0.628969, 20.168071], [7.963801, 1.799533, 20.93923], [6.527115, 4.253931, 21.526658], [7.97677, 6.660156, 22.192221], [6.527115, 1.212929, 0.430184], [7.973633, 3.645763, 1.081398], [6.527115, 6.097964, 1.678823], [7.978623, 8.514259, 2.461587], [6.527115, 2.167983, 3.185574], [7.976034, 4.650717, 3.751155], [6.527115, 6.990977, 4.361254], [7.976606, 2.6531, 5.592109], [7.978993, 7.497711, 16.404945], [6.527115, 1.246493, 15.78363], [7.966706, 3.598677, 15.014532], [6.527115, 6.065507, 14.311407], [7.980893, -0.2056, 13.692304], [6.527115, 2.184946, 12.987586], [7.974242, 4.616106, 12.278191], [6.527115, 7.046237, 11.615711], [7.979802, 0.746175, 10.942382], [6.527115, 3.174922, 10.259092], [7.977206, 5.594131, 9.54573], [6.527115, 7.998524, 8.876552], [7.978961, 1.73189, 8.250474], [6.527115, 4.174931, 7.500044], [7.97676, 6.535916, 6.776928], [6.527115, 0.302082, 6.180734]]}}, {"cell": "Σ9(221) tilt boundary with one Pb", "site": "in place of one Ag, 0.2 Å from site 7, with like sites only 2.90 Å apart, 11 neighbours at 2.89–3.12 Å and the next at 3.94", "energy_from_the_grain_eV": -0.049, "k_mesh": [4, 4, 2], "energy_eV": -734290.5121984899, "stress_GPa": [[0.1671, -0.0, -0.0], [-0.0, -0.9253, 0.0513], [-0.0, 0.0513, -0.3322]], "total_site_moment_bohr_magnetons": 0.0, "start_made_by": "relaxation in the learned potential PET-OMat", "start_angstrom": {"symbols": ["Ag", "Ag", "Ag", "Ag", "Ag", "Ag", "Ag", "Ag", "Ag", "Ag", "Ag", "Ag", "Ag", "Ag", "Ag", "Ag", "Ag", "Ag", "Ag", "Ag", "Ag", "Ag", "Ag", "Ag", "Ag", "Ag", "Ag", "Ag", "Ag", "Pb", "Ag", "Ag", "Ag", "Ag", "Ag", "Ag", "Ag", "Ag", "Ag", "Ag", "Ag", "Ag", "Ag", "Ag", "Ag", "Ag", "Ag", "Ag", "Ag", "Ag", "Ag", "Ag", "Ag", "Ag", "Ag", "Ag", "Ag", "Ag", "Ag", "Ag", "Ag", "Ag", "Ag", "Ag", "Ag", "Ag", "Ag", "Ag", "Ag", "Ag", "Ag", "Ag", "Ag", "Ag", "Ag", "Ag", "Ag", "Ag", "Ag", "Ag", "Ag", "Ag", "Ag", "Ag", "Ag", "Ag", "Ag", "Ag", "Ag", "Ag", "Ag", "Ag", "Ag", "Ag", "Ag", "Ag"], "cell": [[8.707596, 0.0, 0.0], [0.0, 8.707596, 0.0], [0.0, -0.87076, 22.539511]], "positions": [[0.722051, 5.168799, 16.992933], [2.173746, 0.858996, 18.218263], [0.722051, 3.193151, 18.862512], [2.17326, 5.676847, 19.396664], [0.722051, -0.658047, 20.133559], [2.172748, 1.749714, 20.909929], [0.722051, 4.218661, 21.514794], [2.172632, 6.636722, 22.157899], [0.722051, 1.184485, 0.402224], [2.172643, 3.622512, 1.032299], [0.722051, 6.081587, 1.661223], [2.171808, 8.481835, 2.440285], [0.722051, 2.157833, 3.129256], [2.175949, 4.626429, 3.701148], [0.722051, 6.961014, 4.372384], [2.227575, 2.565869, 5.502333], [2.173976, 7.524329, 16.40288], [0.722051, 1.28342, 15.80477], [2.173466, 3.652949, 15.074938], [0.722051, 6.08549, 14.33436], [2.174434, -0.179665, 13.710986], [0.722051, 2.221644, 13.045851], [2.174588, 4.63627, 12.317976], [0.722051, 7.06635, 11.653589], [2.174841, 0.77066, 10.98293], [0.722051, 3.179175, 10.308478], [2.1977, 5.627944, 9.612181], [0.722051, 8.01746, 8.927708], [2.195597, 1.705866, 8.26682], [0.722051, 4.235096, 7.345921], [2.222332, 6.653963, 6.808771], [0.722051, 0.301407, 6.192111], [3.625539, 5.16893, 16.989928], [5.075849, 0.858865, 18.215381], [3.624235, 3.193112, 18.85976], [5.075849, 5.675862, 19.395209], [3.624591, -0.658699, 20.131547], [5.075849, 1.750178, 20.906298], [3.622921, 4.217775, 21.510111], [5.075849, 6.63367, 22.153121], [3.624305, 1.183595, 0.395756], [5.075849, 3.626143, 1.024493], [3.622012, 6.078756, 1.652832], [5.075849, 8.472508, 2.421239], [3.638687, 2.154216, 3.113615], [5.075849, 4.632697, 3.69664], [3.628069, 6.967137, 4.354533], [5.075849, 2.646376, 5.554797], [5.075849, 7.52566, 16.399673], [3.624147, 1.286079, 15.800541], [5.075849, 3.653999, 15.066022], [3.626374, 6.086436, 14.330297], [5.075849, -0.172596, 13.709126], [3.623057, 2.227903, 13.033307], [5.075849, 4.639446, 12.300507], [3.632201, 7.071045, 11.649117], [5.075849, 0.783663, 10.975431], [3.623194, 3.192015, 10.284862], [5.075849, 5.606057, 9.566762], [3.640311, 8.022421, 8.924594], [5.075849, 1.753166, 8.258829], [3.664675, 4.176505, 7.49865], [5.075849, 6.552184, 6.795341], [3.654943, 0.292921, 6.192374], [6.526159, 5.16893, 16.989928], [7.977953, 0.858996, 18.218263], [6.527463, 3.193112, 18.85976], [7.978438, 5.676847, 19.396664], [6.527107, -0.658699, 20.131547], [7.97895, 1.749714, 20.909929], [6.528777, 4.217775, 21.510111], [7.979066, 6.636722, 22.157899], [6.527393, 1.183595, 0.395756], [7.979055, 3.622512, 1.032299], [6.529686, 6.078756, 1.652832], [7.97989, 8.481835, 2.440285], [6.513011, 2.154216, 3.113615], [7.975749, 4.626429, 3.701148], [6.523629, 6.967137, 4.354533], [7.924123, 2.565869, 5.502333], [7.977722, 7.524329, 16.40288], [6.527551, 1.286079, 15.800541], [7.978232, 3.652949, 15.074938], [6.525324, 6.086436, 14.330297], [7.977264, -0.179665, 13.710986], [6.528641, 2.227903, 13.033307], [7.97711, 4.63627, 12.317976], [6.519497, 7.071045, 11.649117], [7.976857, 0.77066, 10.98293], [6.528504, 3.192015, 10.284862], [7.953998, 5.627944, 9.612181], [6.511387, 8.022421, 8.924594], [7.956101, 1.705866, 8.26682], [6.487023, 4.176505, 7.49865], [7.929366, 6.653963, 6.808771], [6.496755, 0.292921, 6.192374]]}, "relaxed_by_dft_angstrom": {"symbols": ["Ag", "Ag", "Ag", "Ag", "Ag", "Ag", "Ag", "Ag", "Ag", "Ag", "Ag", "Ag", "Ag", "Ag", "Ag", "Ag", "Ag", "Ag", "Ag", "Ag", "Ag", "Ag", "Ag", "Ag", "Ag", "Ag", "Ag", "Ag", "Ag", "Pb", "Ag", "Ag", "Ag", "Ag", "Ag", "Ag", "Ag", "Ag", "Ag", "Ag", "Ag", "Ag", "Ag", "Ag", "Ag", "Ag", "Ag", "Ag", "Ag", "Ag", "Ag", "Ag", "Ag", "Ag", "Ag", "Ag", "Ag", "Ag", "Ag", "Ag", "Ag", "Ag", "Ag", "Ag", "Ag", "Ag", "Ag", "Ag", "Ag", "Ag", "Ag", "Ag", "Ag", "Ag", "Ag", "Ag", "Ag", "Ag", "Ag", "Ag", "Ag", "Ag", "Ag", "Ag", "Ag", "Ag", "Ag", "Ag", "Ag", "Ag", "Ag", "Ag", "Ag", "Ag", "Ag", "Ag"], "cell": [[8.707596, 0.0, 0.0], [0.0, 8.707596, 0.0], [0.0, -0.87076, 22.539511]], "positions": [[0.722051, 5.172538, 16.992061], [2.173457, 0.860039, 18.219306], [0.722051, 3.195489, 18.849009], [2.173577, 5.68532, 19.39397], [0.722051, -0.661859, 20.128396], [2.17349, 1.753597, 20.904869], [0.722051, 4.219688, 21.50949], [2.172938, 6.636148, 22.164286], [0.722051, 1.183694, 0.397878], [2.172997, 3.619475, 1.036903], [0.722051, 6.078628, 1.665432], [2.172752, 8.486384, 2.446618], [0.722051, 2.151733, 3.135974], [2.176298, 4.624193, 3.706986], [0.722051, 6.962158, 4.369378], [2.229789, 2.564771, 5.508084], [2.173395, 7.527613, 16.412516], [0.722051, 1.286429, 15.805075], [2.173766, 3.648722, 15.083746], [0.722051, 6.086166, 14.336478], [2.173928, -0.179531, 13.713516], [0.722051, 2.225298, 13.037798], [2.172548, 4.633978, 12.317369], [0.722051, 7.068455, 11.649905], [2.173823, 0.776151, 10.980091], [0.722051, 3.185982, 10.290679], [2.195027, 5.628972, 9.610545], [0.722051, 8.018629, 8.921743], [2.193039, 1.704039, 8.264944], [0.722051, 4.229175, 7.347605], [2.220904, 6.645834, 6.808616], [0.722051, 0.299581, 6.18817], [3.625334, 5.17502, 16.988731], [5.075849, 0.857941, 18.215735], [3.624773, 3.195363, 18.844874], [5.075849, 5.686385, 19.391425], [3.624833, -0.662282, 20.126767], [5.075849, 1.752802, 20.901813], [3.623484, 4.217545, 21.504516], [5.075849, 6.633605, 22.160144], [3.624536, 1.182581, 0.391468], [5.075849, 3.623416, 1.03206], [3.623374, 6.076507, 1.657719], [5.075849, 8.478686, 2.43394], [3.637707, 2.148878, 3.119908], [5.075849, 4.631274, 3.710757], [3.625601, 6.962724, 4.35611], [5.075849, 2.639897, 5.55972], [5.075849, 7.528611, 16.406882], [3.62389, 1.288182, 15.802374], [5.075849, 3.650212, 15.076812], [3.625779, 6.088397, 14.331447], [5.075849, -0.17374, 13.709709], [3.623242, 2.228215, 13.031708], [5.075849, 4.636969, 12.305749], [3.63146, 7.071165, 11.646135], [5.075849, 0.785195, 10.972836], [3.622939, 3.196072, 10.278903], [5.075849, 5.606929, 9.566732], [3.637516, 8.023523, 8.919918], [5.075849, 1.751749, 8.259243], [3.663497, 4.175583, 7.495972], [5.075849, 6.544611, 6.793149], [3.652455, 0.287749, 6.188593], [6.526364, 5.17502, 16.988731], [7.978241, 0.860039, 18.219306], [6.526925, 3.195363, 18.844874], [7.978121, 5.68532, 19.39397], [6.526865, -0.662282, 20.126767], [7.978208, 1.753597, 20.904869], [6.528214, 4.217545, 21.504516], [7.97876, 6.636148, 22.164286], [6.527162, 1.182581, 0.391468], [7.978701, 3.619475, 1.036903], [6.528324, 6.076507, 1.657719], [7.978946, 8.486384, 2.446618], [6.513991, 2.148878, 3.119908], [7.9754, 4.624193, 3.706986], [6.526097, 6.962724, 4.35611], [7.921909, 2.564771, 5.508084], [7.978303, 7.527613, 16.412516], [6.527808, 1.288182, 15.802374], [7.977932, 3.648722, 15.083746], [6.525919, 6.088397, 14.331447], [7.97777, -0.179531, 13.713516], [6.528457, 2.228215, 13.031708], [7.97915, 4.633978, 12.317369], [6.520238, 7.071165, 11.646135], [7.977875, 0.776151, 10.980091], [6.528759, 3.196072, 10.278903], [7.956671, 5.628972, 9.610545], [6.514182, 8.023523, 8.919918], [7.958659, 1.704039, 8.264944], [6.488201, 4.175583, 7.495972], [7.930794, 6.645834, 6.808616], [6.499244, 0.287749, 6.188593]]}}, {"cell": "clean Σ5(100) twist boundary", "dft_version": "0.2.0", "k_mesh": [4, 4, 2], "energy_eV": -760389.0121489483, "stress_GPa": [[1.06, -0.0286, 0.0035], [-0.0286, 1.1029, 0.0017], [0.0035, 0.0017, 0.3469]], "total_site_moment_bohr_magnetons": 0.0, "start_made_by": "relaxation in the learned potential PET-OMat", "start_angstrom": {"symbols": ["Ag", "Ag", "Ag", "Ag", "Ag", "Ag", "Ag", "Ag", "Ag", "Ag", "Ag", "Ag", "Ag", "Ag", "Ag", "Ag", "Ag", "Ag", "Ag", "Ag", "Ag", "Ag", "Ag", "Ag", "Ag", "Ag", "Ag", "Ag", "Ag", "Ag", "Ag", "Ag", "Ag", "Ag", "Ag", "Ag", "Ag", "Ag", "Ag", "Ag", "Ag", "Ag", "Ag", "Ag", "Ag", "Ag", "Ag", "Ag", "Ag", "Ag", "Ag", "Ag", "Ag", "Ag", "Ag", "Ag", "Ag", "Ag", "Ag", "Ag", "Ag", "Ag", "Ag", "Ag", "Ag", "Ag", "Ag", "Ag", "Ag", "Ag", "Ag", "Ag", "Ag", "Ag", "Ag", "Ag", "Ag", "Ag", "Ag", "Ag", "Ag", "Ag", "Ag", "Ag", "Ag", "Ag", "Ag", "Ag", "Ag", "Ag", "Ag", "Ag", "Ag", "Ag", "Ag", "Ag", "Ag", "Ag", "Ag", "Ag"], "cell": [[8.707596, -2.902532, 0.0], [2.902532, 8.707596, 0.0], [2.322026, 1.161013, 21.199068]], "positions": [[11.021211, 4.079211, 16.88076], [5.206446, 4.1582, 17.155065], [5.296016, 6.994522, 17.153913], [2.237293, 1.16633, 17.154943], [11.03289, 1.100667, 17.155405], [12.455213, 5.500447, 19.139728], [6.668747, 5.534104, 19.210138], [9.589259, 2.657854, 19.149111], [3.795747, 2.606174, 19.139265], [3.732892, 5.552141, 19.139755], [-0.008127, 0.016319, 0.010571], [8.709951, 0.014754, 0.010355], [8.705249, 2.922838, 0.026208], [5.210651, 4.075877, 21.194002], [2.883923, 5.822948, 0.010787], [1.460686, 1.498269, 2.080482], [10.183007, 1.446574, 2.080454], [10.120153, 4.392542, 2.080945], [4.32664, 4.340861, 2.071099], [7.247153, 1.464612, 2.010072], [2.894688, 2.919504, 4.33945], [2.883009, 5.898048, 4.064805], [11.678606, 5.832385, 4.065267], [8.619883, 0.004194, 4.066297], [8.709453, 2.840515, 4.065145], [4.288993, 7.327638, 14.664679], [9.570921, -0.274099, 14.938984], [9.044216, 3.734495, 14.664339], [11.366513, 2.102775, 14.664801], [4.868726, 3.152712, 14.665831], [9.279566, 1.719918, 12.680479], [2.859581, 2.92118, 12.670633], [11.018485, 4.080808, 12.609606], [4.670999, 5.236505, 12.680016], [12.765568, 6.440314, 12.679989], [11.311748, 2.048092, 10.610105], [4.931215, 3.218429, 10.609889], [4.352328, 7.274881, 10.625742], [9.563571, -0.276166, 10.594468], [8.984685, 3.780286, 10.610321], [4.636334, 5.278797, 8.539731], [1.150331, 0.558401, 8.540221], [9.2449, 1.762211, 8.540194], [2.897414, 2.917907, 8.610604], [11.056318, 4.077535, 8.549577], [9.626907, -0.328923, 6.555531], [9.047174, 3.846004, 6.554378], [2.549387, 4.89594, 6.555409], [4.871683, 3.26422, 6.555871], [4.344979, 7.272814, 6.281226], [5.216147, 1.176679, 16.88076], [11.01151, 7.060732, 17.155065], [8.198548, 1.189458, 17.153913], [8.042357, 4.068862, 17.154943], [8.130358, 6.905731, 17.155405], [6.650149, 2.597915, 19.139728], [9.571279, -0.27096, 19.210138], [6.686728, 8.462918, 19.149111], [9.600811, 5.508705, 19.139265], [6.635424, -0.252923, 19.139755], [5.796937, 2.918851, 0.010571], [5.807419, 5.819818, 0.010355], [2.900185, 0.020306, 0.026208], [11.015715, 6.978409, 21.194002], [5.786455, 0.017884, 0.010787], [7.26575, 4.400801, 2.080482], [7.280476, 7.251638, 2.080454], [4.315089, 1.49001, 2.080945], [7.229172, -1.464203, 2.071099], [4.344621, 7.269675, 2.010072], [8.699752, 5.822036, 4.33945], [5.785541, 0.092984, 4.064805], [5.873543, 2.929853, 4.065267], [5.717351, 5.809258, 4.066297], [2.904389, -0.062016, 4.065145], [7.191525, 1.522574, 14.664679], [6.668389, 5.530965, 14.938984], [3.239152, 0.831964, 14.664339], [8.463981, 7.907839, 14.664801], [10.673789, 6.055243, 14.665831], [6.377034, 7.524982, 12.680479], [8.664645, 5.823712, 12.670633], [5.213421, 1.178276, 12.609606], [7.573531, -0.568559, 12.680016], [6.960504, 3.537782, 12.679989], [5.506684, -0.85444, 10.610105], [10.736278, 6.120961, 10.609889], [7.25486, 1.469817, 10.625742], [6.661039, 5.528898, 10.594468], [3.179621, 0.877754, 10.610321], [7.538866, -0.526266, 8.539731], [6.955395, 3.460933, 8.540221], [6.342368, 7.567275, 8.540194], [8.702478, 5.820439, 8.610604], [5.251254, 1.175003, 8.549577], [6.724375, 5.476141, 6.555531], [3.24211, 0.943472, 6.554378], [5.451919, -0.909124, 6.555409], [10.676747, 6.166752, 6.555871], [7.247511, 1.46775, 6.281226]]}, "relaxed_by_dft_angstrom": {"symbols": ["Ag", "Ag", "Ag", "Ag", "Ag", "Ag", "Ag", "Ag", "Ag", "Ag", "Ag", "Ag", "Ag", "Ag", "Ag", "Ag", "Ag", "Ag", "Ag", "Ag", "Ag", "Ag", "Ag", "Ag", "Ag", "Ag", "Ag", "Ag", "Ag", "Ag", "Ag", "Ag", "Ag", "Ag", "Ag", "Ag", "Ag", "Ag", "Ag", "Ag", "Ag", "Ag", "Ag", "Ag", "Ag", "Ag", "Ag", "Ag", "Ag", "Ag", "Ag", "Ag", "Ag", "Ag", "Ag", "Ag", "Ag", "Ag", "Ag", "Ag", "Ag", "Ag", "Ag", "Ag", "Ag", "Ag", "Ag", "Ag", "Ag", "Ag", "Ag", "Ag", "Ag", "Ag", "Ag", "Ag", "Ag", "Ag", "Ag", "Ag", "Ag", "Ag", "Ag", "Ag", "Ag", "Ag", "Ag", "Ag", "Ag", "Ag", "Ag", "Ag", "Ag", "Ag", "Ag", "Ag", "Ag", "Ag", "Ag", "Ag"], "cell": [[8.707596, -2.902532, 0.0], [2.902532, 8.707596, 0.0], [2.322026, 1.161013, 21.199068]], "positions": [[11.021211, 4.079211, 16.88076], [5.206446, 4.1582, 17.155065], [5.296016, 6.994522, 17.153913], [2.237293, 1.16633, 17.154943], [11.03289, 1.100667, 17.155405], [12.455213, 5.500447, 19.139728], [6.668747, 5.534104, 19.210138], [9.58926, 2.657854, 19.149111], [3.795747, 2.606173, 19.139265], [3.732892, 5.552141, 19.139755], [-0.008127, 0.016319, 0.010571], [8.709951, 0.014754, 0.010355], [8.705249, 2.922838, 0.026208], [5.210651, 4.075877, 21.194002], [2.883923, 5.822948, 0.010787], [1.460686, 1.498269, 2.080482], [10.183007, 1.446574, 2.080455], [10.120153, 4.392542, 2.080945], [4.32664, 4.340861, 2.071099], [7.247153, 1.464611, 2.010072], [2.894688, 2.919504, 4.33945], [2.883009, 5.898048, 4.064805], [11.678607, 5.832385, 4.065267], [8.619883, 0.004194, 4.066297], [8.709453, 2.840515, 4.065145], [4.288993, 7.327638, 14.664679], [9.570921, -0.274099, 14.938984], [9.044217, 3.734495, 14.664339], [11.366513, 2.102775, 14.664801], [4.868726, 3.152711, 14.665831], [9.279566, 1.719918, 12.680479], [2.859581, 2.92118, 12.670633], [11.018485, 4.080808, 12.609606], [4.670999, 5.236505, 12.680016], [12.765568, 6.440314, 12.679989], [11.311748, 2.048092, 10.610105], [4.931215, 3.218429, 10.609889], [4.352328, 7.274881, 10.625742], [9.563571, -0.276166, 10.594468], [8.984685, 3.780286, 10.610321], [4.636334, 5.278797, 8.539731], [1.150331, 0.558401, 8.540221], [9.2449, 1.762211, 8.540194], [2.897414, 2.917907, 8.610604], [11.056318, 4.077535, 8.549577], [9.626907, -0.328923, 6.555531], [9.047174, 3.846004, 6.554379], [2.549387, 4.89594, 6.555409], [4.871683, 3.26422, 6.555871], [4.344979, 7.272814, 6.281226], [5.216147, 1.176679, 16.88076], [11.01151, 7.060732, 17.155065], [8.198548, 1.189458, 17.153913], [8.042357, 4.068862, 17.154943], [8.130358, 6.905731, 17.155405], [6.650149, 2.597915, 19.139728], [9.571279, -0.27096, 19.210138], [6.686728, 8.462918, 19.149111], [9.600811, 5.508705, 19.139265], [6.635424, -0.252923, 19.139755], [5.796937, 2.918851, 0.010571], [5.807419, 5.819818, 0.010355], [2.900185, 0.020306, 0.026208], [11.015715, 6.978409, 21.194002], [5.786455, 0.017884, 0.010787], [7.26575, 4.400801, 2.080482], [7.280475, 7.251638, 2.080455], [4.315089, 1.49001, 2.080945], [7.229172, -1.464203, 2.071099], [4.344621, 7.269675, 2.010072], [8.699752, 5.822036, 4.33945], [5.785541, 0.092984, 4.064805], [5.873543, 2.929853, 4.065267], [5.717351, 5.809258, 4.066297], [2.904389, -0.062017, 4.065145], [7.191525, 1.522574, 14.664679], [6.668389, 5.530965, 14.938984], [3.239153, 0.831963, 14.664339], [8.463981, 7.907839, 14.664801], [10.67379, 6.055243, 14.665831], [6.377034, 7.524982, 12.680479], [8.664645, 5.823712, 12.670633], [5.213421, 1.178276, 12.609606], [7.573531, -0.568559, 12.680016], [6.960504, 3.537782, 12.679989], [5.506684, -0.85444, 10.610105], [10.736279, 6.120961, 10.609889], [7.25486, 1.469817, 10.625742], [6.661039, 5.528898, 10.594468], [3.179621, 0.877754, 10.610321], [7.538866, -0.526267, 8.539731], [6.955395, 3.460933, 8.540221], [6.342368, 7.567275, 8.540194], [8.702478, 5.820439, 8.610604], [5.251254, 1.175003, 8.549577], [6.724375, 5.476141, 6.555531], [3.24211, 0.943472, 6.554379], [5.451919, -0.909124, 6.555409], [10.676747, 6.166752, 6.555871], [7.247511, 1.46775, 6.281226]]}}, {"cell": "Σ5(100) twist boundary with one Pb", "site": "in place of one Ag, 0.0 Å from site 2, 12 neighbours at 3.05–3.11 Å and the next at 4.02", "energy_from_the_grain_eV": -0.486, "k_mesh": [4, 4, 2], "energy_eV": -764705.9806701025, "stress_GPa": [[0.6196, -0.0317, 0.0229], [-0.0317, 0.6661, -0.0004], [0.0229, -0.0004, -0.2193]], "total_site_moment_bohr_magnetons": 0.0, "start_made_by": "relaxation in the learned potential PET-OMat", "start_angstrom": {"symbols": ["Ag", "Ag", "Ag", "Ag", "Ag", "Ag", "Ag", "Ag", "Ag", "Ag", "Ag", "Ag", "Ag", "Ag", "Ag", "Ag", "Ag", "Ag", "Ag", "Ag", "Ag", "Ag", "Ag", "Ag", "Ag", "Ag", "Ag", "Ag", "Ag", "Ag", "Ag", "Ag", "Ag", "Ag", "Ag", "Ag", "Ag", "Ag", "Ag", "Ag", "Ag", "Ag", "Ag", "Ag", "Ag", "Ag", "Ag", "Ag", "Ag", "Ag", "Pb", "Ag", "Ag", "Ag", "Ag", "Ag", "Ag", "Ag", "Ag", "Ag", "Ag", "Ag", "Ag", "Ag", "Ag", "Ag", "Ag", "Ag", "Ag", "Ag", "Ag", "Ag", "Ag", "Ag", "Ag", "Ag", "Ag", "Ag", "Ag", "Ag", "Ag", "Ag", "Ag", "Ag", "Ag", "Ag", "Ag", "Ag", "Ag", "Ag", "Ag", "Ag", "Ag", "Ag", "Ag", "Ag", "Ag", "Ag", "Ag", "Ag"], "cell": [[8.707596, -2.902532, 0.0], [2.902532, 8.707596, 0.0], [2.322026, 1.161013, 21.199068]], "positions": [[11.022858, 4.084296, 16.89077], [5.220925, 4.258741, 17.138793], [5.296891, 7.049808, 17.161705], [2.150055, 1.186999, 17.142517], [11.082726, 1.112841, 17.167264], [12.440385, 5.517771, 19.163935], [6.672132, 5.54248, 19.231897], [9.61269, 2.655712, 19.1743], [3.782435, 2.647061, 19.202949], [3.74696, 5.580075, 19.162897], [-0.0153, 0.029409, 0.04381], [8.714464, 0.030235, 0.040993], [8.70999, 2.930394, 0.055389], [5.218885, 4.094389, 21.225452], [2.879178, 5.831387, 0.041828], [1.465345, 1.50806, 2.097349], [10.18727, 1.454399, 2.106567], [10.122321, 4.400367, 2.107122], [4.329349, 4.348008, 2.096001], [7.251565, 1.473881, 2.034707], [2.896747, 2.922807, 4.350849], [2.887001, 5.908218, 4.08138], [11.685443, 5.842361, 4.078752], [8.619958, 0.010295, 4.080329], [8.712716, 2.844503, 4.081777], [4.284164, 7.305886, 14.6602], [9.569141, -0.27299, 14.916443], [9.043023, 3.752817, 14.661323], [11.343125, 2.103736, 14.659766], [4.86724, 3.209188, 14.614665], [9.28942, 1.732079, 12.652946], [2.848869, 2.924178, 12.649082], [11.015603, 4.081341, 12.599064], [4.655595, 5.247244, 12.653271], [12.752324, 6.427854, 12.655357], [11.310175, 2.050121, 10.592303], [4.928237, 3.216348, 10.605682], [4.348048, 7.275376, 10.609726], [9.561146, -0.277534, 10.580923], [8.985339, 3.778754, 10.592366], [4.63534, 5.277666, 8.534481], [1.150741, 0.557336, 8.535832], [9.240934, 1.758168, 8.535649], [2.897208, 2.915189, 8.60988], [11.056803, 4.076878, 8.540297], [9.627011, -0.333513, 6.560342], [9.044295, 3.846617, 6.563108], [2.545747, 4.892054, 6.558671], [4.867802, 3.260416, 6.563328], [4.346358, 7.274577, 6.285477], [5.219539, 1.180886, 16.869191], [10.971929, 7.063149, 17.16522], [8.296544, 1.188428, 17.135867], [8.050913, 4.031608, 17.167997], [8.125541, 6.818691, 17.139498], [6.689254, 2.62227, 19.202761], [9.573398, -0.262561, 19.232546], [6.656159, 8.45225, 19.213794], [9.59634, 5.496947, 19.164715], [6.655679, -0.280255, 19.201446], [5.808215, 2.926629, 0.040985], [5.806407, 5.816462, 0.043954], [2.904589, 0.028206, 0.051553], [11.018547, 6.978373, 21.224148], [5.800148, 0.021208, 0.044151], [7.270942, 4.408245, 2.105905], [7.283601, 7.258711, 2.097641], [4.319818, 1.49876, 2.09825], [7.230622, -1.457092, 2.095973], [4.34567, 7.278579, 2.025634], [8.701605, 5.828485, 4.353251], [5.785086, 0.103274, 4.079407], [5.877877, 2.940256, 4.081511], [5.719647, 5.821069, 4.076799], [2.906738, -0.054765, 4.073136], [7.245329, 1.519772, 14.610594], [6.66805, 5.532238, 14.916298], [3.180126, 0.830918, 14.614268], [8.45898, 7.851916, 14.611042], [10.689863, 6.054413, 14.664102], [6.37005, 7.516042, 12.658306], [8.674866, 5.81218, 12.644504], [5.210175, 1.178631, 12.60892], [7.58021, -0.573367, 12.657804], [6.962352, 3.546796, 12.658634], [5.505309, -0.853335, 10.606736], [10.733621, 6.118801, 10.592437], [7.251574, 1.470097, 10.622613], [6.658569, 5.527938, 10.581218], [3.179274, 0.876268, 10.606365], [7.5349, -0.525557, 8.537038], [6.952011, 3.457569, 8.539138], [6.341364, 7.566401, 8.538019], [8.698511, 5.822269, 8.607885], [5.249926, 1.172605, 8.551397], [6.722707, 5.47112, 6.558667], [3.242279, 0.942701, 6.559047], [5.447647, -0.911067, 6.559331], [10.673072, 6.167006, 6.560524], [7.245826, 1.46755, 6.287785]]}, "relaxed_by_dft_angstrom": {"symbols": ["Ag", "Ag", "Ag", "Ag", "Ag", "Ag", "Ag", "Ag", "Ag", "Ag", "Ag", "Ag", "Ag", "Ag", "Ag", "Ag", "Ag", "Ag", "Ag", "Ag", "Ag", "Ag", "Ag", "Ag", "Ag", "Ag", "Ag", "Ag", "Ag", "Ag", "Ag", "Ag", "Ag", "Ag", "Ag", "Ag", "Ag", "Ag", "Ag", "Ag", "Ag", "Ag", "Ag", "Ag", "Ag", "Ag", "Ag", "Ag", "Ag", "Ag", "Pb", "Ag", "Ag", "Ag", "Ag", "Ag", "Ag", "Ag", "Ag", "Ag", "Ag", "Ag", "Ag", "Ag", "Ag", "Ag", "Ag", "Ag", "Ag", "Ag", "Ag", "Ag", "Ag", "Ag", "Ag", "Ag", "Ag", "Ag", "Ag", "Ag", "Ag", "Ag", "Ag", "Ag", "Ag", "Ag", "Ag", "Ag", "Ag", "Ag", "Ag", "Ag", "Ag", "Ag", "Ag", "Ag", "Ag", "Ag", "Ag", "Ag"], "cell": [[8.707596, -2.902532, 0.0], [2.902532, 8.707596, 0.0], [2.322026, 1.161013, 21.199068]], "positions": [[11.023227, 4.085592, 16.880821], [5.218168, 4.241328, 17.140423], [5.291537, 7.040629, 17.162052], [2.165901, 1.185101, 17.144188], [11.070633, 1.118986, 17.165641], [12.440997, 5.518998, 19.16209], [6.669501, 5.540762, 19.234525], [9.608684, 2.656963, 19.17716], [3.78192, 2.647386, 19.19944], [3.746134, 5.5764, 19.162468], [-0.011611, 0.032623, 0.04402], [8.716365, 0.029412, 0.042155], [8.710717, 2.930226, 0.05531], [5.219557, 4.090092, 21.229505], [2.876061, 5.834756, 0.044066], [1.467498, 1.506048, 2.103186], [10.187134, 1.455374, 2.107531], [10.12047, 4.402821, 2.109659], [4.328082, 4.348099, 2.096378], [7.254889, 1.469695, 2.033566], [2.897348, 2.925264, 4.356121], [2.886725, 5.904001, 4.080484], [11.68107, 5.839444, 4.07968], [8.6238, 0.006663, 4.081058], [8.714514, 2.844983, 4.083736], [4.289007, 7.30885, 14.661278], [9.571073, -0.272359, 14.927651], [9.039257, 3.754762, 14.661643], [11.344504, 2.102691, 14.658627], [4.870772, 3.209808, 14.616986], [9.286703, 1.733417, 12.654244], [2.851004, 2.921675, 12.644871], [11.016661, 4.081826, 12.593337], [4.654749, 5.248135, 12.651523], [12.752513, 6.426054, 12.653146], [11.306309, 2.048911, 10.592193], [4.927333, 3.218926, 10.601269], [4.349313, 7.272937, 10.605472], [9.56025, -0.278064, 10.580768], [8.984831, 3.779745, 10.592332], [4.633445, 5.276557, 8.533007], [1.151941, 0.558398, 8.534493], [9.24224, 1.759029, 8.535192], [2.895366, 2.916559, 8.609543], [11.055836, 4.078361, 8.542871], [9.625202, -0.329691, 6.558014], [9.048155, 3.846638, 6.558346], [2.547029, 4.897045, 6.556971], [4.871715, 3.260867, 6.560961], [4.345468, 7.273582, 6.279542], [5.217027, 1.179595, 16.874107], [10.979447, 7.061631, 17.161069], [8.278395, 1.192768, 17.141357], [8.054888, 4.043001, 17.166825], [8.124015, 6.837528, 17.143194], [6.686083, 2.624958, 19.201772], [9.572763, -0.263044, 19.234153], [6.657643, 8.452877, 19.214877], [9.595734, 5.501154, 19.162647], [6.657285, -0.277736, 19.199497], [5.80978, 2.925998, 0.042881], [5.80484, 5.817912, 0.043544], [2.906328, 0.027759, 0.04848], [11.015773, 6.976373, 21.228482], [5.795525, 0.019828, 0.044191], [7.269164, 4.401965, 2.106745], [7.281841, 7.25424, 2.103288], [4.322872, 1.496848, 2.105581], [7.23106, -1.45729, 2.095676], [4.346222, 7.27895, 2.028714], [8.702892, 5.824676, 4.35784], [5.788154, 0.094535, 4.079703], [5.876245, 2.937449, 4.081585], [5.72128, 5.815251, 4.07938], [2.907858, -0.054448, 4.076796], [7.244619, 1.513386, 14.617456], [6.66613, 5.533165, 14.927631], [3.18077, 0.840765, 14.614822], [8.451699, 7.851747, 14.612872], [10.689755, 6.058463, 14.662107], [6.372373, 7.517851, 12.658278], [8.676086, 5.813379, 12.640029], [5.211683, 1.178943, 12.604541], [7.57713, -0.569074, 12.657595], [6.959318, 3.542871, 12.659911], [5.505813, -0.854002, 10.602323], [10.736143, 6.121397, 10.590797], [7.252057, 1.471634, 10.61529], [6.658354, 5.525294, 10.580989], [3.179433, 0.873627, 10.60167], [7.534986, -0.525751, 8.534082], [6.955029, 3.459536, 8.536048], [6.342129, 7.562726, 8.536401], [8.699521, 5.820977, 8.608969], [5.248943, 1.174893, 8.551177], [6.722081, 5.471792, 6.556435], [3.244049, 0.940846, 6.557003], [5.451007, -0.907835, 6.558683], [10.67819, 6.166433, 6.558591], [7.24767, 1.469858, 6.281895]]}}, {"cell": "Σ5(100) twist boundary with one Pb", "site": "in place of one Ag, 0.2 Å from site 1, with like sites only 2.71 Å apart, 10 neighbours at 2.78–3.18 Å and the next at 3.56", "energy_from_the_grain_eV": -0.369, "k_mesh": [4, 4, 2], "energy_eV": -764705.8645378654, "stress_GPa": [[0.5737, -0.063, -0.0065], [-0.063, 0.5939, -0.1434], [-0.0065, -0.1434, -0.2038]], "total_site_moment_bohr_magnetons": 0.0, "start_made_by": "relaxation in the learned potential PET-OMat", "start_angstrom": {"symbols": ["Ag", "Ag", "Ag", "Ag", "Ag", "Ag", "Ag", "Ag", "Ag", "Ag", "Ag", "Ag", "Ag", "Ag", "Ag", "Ag", "Ag", "Ag", "Ag", "Ag", "Ag", "Ag", "Ag", "Ag", "Pb", "Ag", "Ag", "Ag", "Ag", "Ag", "Ag", "Ag", "Ag", "Ag", "Ag", "Ag", "Ag", "Ag", "Ag", "Ag", "Ag", "Ag", "Ag", "Ag", "Ag", "Ag", "Ag", "Ag", "Ag", "Ag", "Ag", "Ag", "Ag", "Ag", "Ag", "Ag", "Ag", "Ag", "Ag", "Ag", "Ag", "Ag", "Ag", "Ag", "Ag", "Ag", "Ag", "Ag", "Ag", "Ag", "Ag", "Ag", "Ag", "Ag", "Ag", "Ag", "Ag", "Ag", "Ag", "Ag", "Ag", "Ag", "Ag", "Ag", "Ag", "Ag", "Ag", "Ag", "Ag", "Ag", "Ag", "Ag", "Ag", "Ag", "Ag", "Ag", "Ag", "Ag", "Ag", "Ag"], "cell": [[8.707596, -2.902532, 0.0], [2.902532, 8.707596, 0.0], [2.322026, 1.161013, 21.199068]], "positions": [[11.011141, 4.053758, 16.883542], [5.204957, 4.105184, 17.169398], [5.28231, 6.921768, 17.161472], [2.216728, 1.093835, 17.136733], [11.032631, 1.045686, 17.131205], [12.448703, 5.434075, 19.13741], [6.672153, 5.472, 19.199109], [9.582723, 2.592306, 19.132237], [3.778804, 2.541578, 19.117813], [3.716255, 5.486215, 19.133392], [-0.011289, -0.054873, -0.014533], [8.692344, -0.061399, -0.001124], [8.693819, 2.841566, 0.017382], [5.189029, 4.003795, 21.168186], [2.883064, 5.749735, -0.016159], [1.416045, 1.405257, 2.08092], [10.185583, 1.327348, 2.06098], [10.147014, 4.305656, 2.026653], [4.338286, 4.281673, 2.006862], [7.212571, 1.364153, 1.997141], [2.839265, 2.856673, 4.330983], [3.020767, 5.758065, 4.032535], [11.644064, 5.657341, 4.051559], [8.518266, -0.246375, 4.140597], [8.739369, 2.739698, 4.211331], [4.300039, 7.408704, 14.691304], [9.569422, -0.239155, 14.937714], [9.061346, 3.813157, 14.654409], [11.375231, 2.162301, 14.681059], [4.875972, 3.215244, 14.655508], [9.291098, 1.791215, 12.692208], [2.86605, 2.997871, 12.677124], [11.038043, 4.145626, 12.619798], [4.680844, 5.311742, 12.697609], [12.778126, 6.510995, 12.692919], [11.3269, 2.126575, 10.622561], [4.940662, 3.289755, 10.634187], [4.371542, 7.353535, 10.649066], [9.580012, -0.19638, 10.609861], [9.000762, 3.860456, 10.623263], [4.653065, 5.346671, 8.572428], [1.175949, 0.649256, 8.5504], [9.26146, 1.855112, 8.572587], [2.922313, 2.990609, 8.628409], [11.095427, 4.187798, 8.585274], [9.664294, -0.199355, 6.598899], [9.084555, 4.001404, 6.659364], [2.583502, 5.004989, 6.603991], [4.871339, 3.347741, 6.549176], [4.36097, 7.316278, 6.302174], [5.207226, 1.153631, 16.877833], [11.01052, 7.003702, 17.170018], [8.186517, 1.118566, 17.157978], [8.026319, 3.996207, 17.138432], [8.132263, 6.848309, 17.131492], [6.641437, 2.535953, 19.131163], [9.569839, -0.33181, 19.197923], [6.681781, 8.40163, 19.122778], [9.590473, 5.440107, 19.125256], [6.624103, -0.314151, 19.125817], [5.790889, 2.844651, -0.011164], [5.810905, 5.762827, -0.021567], [2.883494, -0.041452, -0.000718], [11.008715, 6.909387, 21.171509], [5.771087, -0.049112, -0.010482], [7.25578, 4.34874, 2.043999], [7.270863, 7.210146, 2.06163], [4.263302, 1.427401, 2.04571], [7.201245, -1.553379, 2.044729], [4.367843, 7.199236, 1.983406], [8.715081, 5.918548, 4.359375], [5.719917, 0.08186, 4.065099], [5.746169, 2.883871, 4.024554], [5.786894, 5.757579, 4.058357], [2.871996, -0.107289, 4.078704], [7.204648, 1.606146, 14.688076], [6.668561, 5.563385, 14.938458], [3.256045, 0.911553, 14.655496], [8.474331, 7.965877, 14.680687], [10.68078, 6.11673, 14.655796], [6.388053, 7.59118, 12.703163], [8.675205, 5.896507, 12.67539], [5.23204, 1.244403, 12.624193], [7.584239, -0.488399, 12.696705], [6.973731, 3.606137, 12.685861], [5.514515, -0.776125, 10.636707], [10.758276, 6.20421, 10.63721], [7.266366, 1.547303, 10.640658], [6.672623, 5.602239, 10.614791], [3.189603, 0.953041, 10.634539], [7.555912, -0.452025, 8.57911], [6.953783, 3.535232, 8.563563], [6.344843, 7.646354, 8.567817], [8.724883, 5.920983, 8.651652], [5.241045, 1.245074, 8.578125], [6.721959, 5.562401, 6.592965], [3.253648, 1.000436, 6.544276], [5.451767, -0.856243, 6.591563], [10.733583, 6.312422, 6.532621], [7.159471, 1.461156, 6.389325]]}, "relaxed_by_dft_angstrom": {"symbols": ["Ag", "Ag", "Ag", "Ag", "Ag", "Ag", "Ag", "Ag", "Ag", "Ag", "Ag", "Ag", "Ag", "Ag", "Ag", "Ag", "Ag", "Ag", "Ag", "Ag", "Ag", "Ag", "Ag", "Ag", "Pb", "Ag", "Ag", "Ag", "Ag", "Ag", "Ag", "Ag", "Ag", "Ag", "Ag", "Ag", "Ag", "Ag", "Ag", "Ag", "Ag", "Ag", "Ag", "Ag", "Ag", "Ag", "Ag", "Ag", "Ag", "Ag", "Ag", "Ag", "Ag", "Ag", "Ag", "Ag", "Ag", "Ag", "Ag", "Ag", "Ag", "Ag", "Ag", "Ag", "Ag", "Ag", "Ag", "Ag", "Ag", "Ag", "Ag", "Ag", "Ag", "Ag", "Ag", "Ag", "Ag", "Ag", "Ag", "Ag", "Ag", "Ag", "Ag", "Ag", "Ag", "Ag", "Ag", "Ag", "Ag", "Ag", "Ag", "Ag", "Ag", "Ag", "Ag", "Ag", "Ag", "Ag", "Ag", "Ag"], "cell": [[8.707596, -2.902532, 0.0], [2.902532, 8.707596, 0.0], [2.322026, 1.161013, 21.199068]], "positions": [[11.011141, 4.053758, 16.883542], [5.204957, 4.105184, 17.169398], [5.28231, 6.921768, 17.161472], [2.216728, 1.093835, 17.136733], [11.032631, 1.045686, 17.131205], [12.448703, 5.434075, 19.13741], [6.672153, 5.472, 19.199109], [9.582723, 2.592306, 19.132237], [3.778804, 2.541578, 19.117813], [3.716255, 5.486215, 19.133392], [-0.011289, -0.054873, -0.014533], [8.692344, -0.061399, -0.001124], [8.693819, 2.841566, 0.017382], [5.189029, 4.003795, 21.168186], [2.883064, 5.749735, -0.016159], [1.416045, 1.405257, 2.08092], [10.185583, 1.327348, 2.06098], [10.147014, 4.305656, 2.026653], [4.338286, 4.281673, 2.006862], [7.212571, 1.364153, 1.997141], [2.839265, 2.856673, 4.330983], [3.020767, 5.758065, 4.032535], [11.644064, 5.657341, 4.051559], [8.518266, -0.246375, 4.140597], [8.739369, 2.739698, 4.211331], [4.300039, 7.408704, 14.691304], [9.569422, -0.239155, 14.937714], [9.061346, 3.813157, 14.654409], [11.375231, 2.162301, 14.681059], [4.875972, 3.215244, 14.655508], [9.291098, 1.791215, 12.692208], [2.86605, 2.997871, 12.677124], [11.038043, 4.145626, 12.619798], [4.680844, 5.311742, 12.697609], [12.778126, 6.510995, 12.692919], [11.3269, 2.126575, 10.622561], [4.940662, 3.289755, 10.634187], [4.371542, 7.353535, 10.649066], [9.580012, -0.19638, 10.609861], [9.000762, 3.860456, 10.623263], [4.653065, 5.346671, 8.572428], [1.175949, 0.649256, 8.5504], [9.26146, 1.855112, 8.572587], [2.922313, 2.990609, 8.628409], [11.095427, 4.187798, 8.585274], [9.664294, -0.199355, 6.598899], [9.084555, 4.001404, 6.659364], [2.583502, 5.004989, 6.603991], [4.871339, 3.347741, 6.549176], [4.36097, 7.316278, 6.302174], [5.207226, 1.153631, 16.877833], [11.01052, 7.003702, 17.170018], [8.186517, 1.118566, 17.157978], [8.026319, 3.996207, 17.138432], [8.132263, 6.848309, 17.131492], [6.641437, 2.535953, 19.131163], [9.569839, -0.33181, 19.197923], [6.681781, 8.40163, 19.122778], [9.590473, 5.440107, 19.125256], [6.624103, -0.314151, 19.125817], [5.790889, 2.844651, -0.011164], [5.810905, 5.762827, -0.021567], [2.883494, -0.041452, -0.000718], [11.008715, 6.909387, 21.171509], [5.771087, -0.049112, -0.010482], [7.25578, 4.34874, 2.043999], [7.270863, 7.210146, 2.06163], [4.263302, 1.427401, 2.04571], [7.201245, -1.553379, 2.044729], [4.367843, 7.199236, 1.983406], [8.715081, 5.918548, 4.359375], [5.719917, 0.08186, 4.065099], [5.746169, 2.883871, 4.024554], [5.786894, 5.757579, 4.058357], [2.871996, -0.107289, 4.078704], [7.204648, 1.606146, 14.688076], [6.668561, 5.563385, 14.938458], [3.256045, 0.911553, 14.655496], [8.474331, 7.965877, 14.680687], [10.68078, 6.11673, 14.655796], [6.388053, 7.59118, 12.703163], [8.675205, 5.896507, 12.67539], [5.23204, 1.244403, 12.624193], [7.584239, -0.488399, 12.696705], [6.973731, 3.606137, 12.685861], [5.514515, -0.776125, 10.636707], [10.758276, 6.20421, 10.63721], [7.266366, 1.547303, 10.640658], [6.672623, 5.602239, 10.614791], [3.189603, 0.953041, 10.634539], [7.555912, -0.452025, 8.57911], [6.953783, 3.535232, 8.563563], [6.344843, 7.646354, 8.567817], [8.724883, 5.920983, 8.651652], [5.241045, 1.245074, 8.578125], [6.721959, 5.562401, 6.592965], [3.253648, 1.000436, 6.544276], [5.451767, -0.856243, 6.591563], [10.733583, 6.312422, 6.532621], [7.159471, 1.461156, 6.389325]]}}, {"cell": "Σ5(100) twist boundary with one Pb", "site": "in place of one Ag, 0.1 Å from site 3, with like sites only 2.85 Å apart, 12 neighbours at 2.91–3.10 Å and the next at 3.97", "energy_from_the_grain_eV": -0.054, "k_mesh": [4, 4, 2], "energy_eV": -764705.5445212936, "stress_GPa": [[0.5731, 0.0074, 0.0912], [0.0074, 0.5962, -0.0286], [0.0912, -0.0286, -0.2894]], "total_site_moment_bohr_magnetons": 0.0, "start_made_by": "relaxation in the learned potential PET-OMat", "start_angstrom": {"symbols": ["Ag", "Ag", "Ag", "Ag", "Ag", "Ag", "Ag", "Ag", "Ag", "Ag", "Ag", "Ag", "Ag", "Ag", "Ag", "Ag", "Ag", "Ag", "Ag", "Ag", "Ag", "Ag", "Ag", "Ag", "Ag", "Ag", "Ag", "Ag", "Ag", "Ag", "Ag", "Ag", "Ag", "Ag", "Ag", "Ag", "Ag", "Ag", "Ag", "Ag", "Ag", "Ag", "Ag", "Ag", "Ag", "Ag", "Ag", "Ag", "Ag", "Ag", "Ag", "Ag", "Ag", "Ag", "Ag", "Ag", "Ag", "Ag", "Ag", "Ag", "Ag", "Ag", "Ag", "Ag", "Ag", "Ag", "Ag", "Ag", "Ag", "Ag", "Ag", "Ag", "Ag", "Ag", "Ag", "Ag", "Ag", "Ag", "Ag", "Ag", "Ag", "Pb", "Ag", "Ag", "Ag", "Ag", "Ag", "Ag", "Ag", "Ag", "Ag", "Ag", "Ag", "Ag", "Ag", "Ag", "Ag", "Ag", "Ag", "Ag"], "cell": [[8.707596, -2.902532, 0.0], [2.902532, 8.707596, 0.0], [2.322026, 1.161013, 21.199068]], "positions": [[11.024256, 4.106299, 16.926917], [5.132114, 4.183893, 17.165088], [5.255502, 7.026383, 17.19931], [2.189876, 1.196741, 17.165717], [10.965842, 1.143331, 17.187985], [12.414059, 5.540698, 19.159562], [6.623074, 5.556131, 19.231436], [9.545382, 2.697408, 19.175475], [3.747401, 2.636767, 19.152799], [3.691263, 5.58102, 19.167409], [-0.049087, 0.049921, 0.025867], [8.668893, 0.044879, 0.023448], [8.668194, 2.954891, 0.041373], [5.16929, 4.105857, 21.208186], [2.845082, 5.853709, 0.02253], [1.421743, 1.530615, 2.08211], [10.149752, 1.475867, 2.087862], [10.086028, 4.423434, 2.083733], [4.289824, 4.37244, 2.079776], [7.209459, 1.487223, 2.01374], [2.881141, 2.937707, 4.329194], [2.841247, 5.932141, 4.07228], [11.647564, 5.861975, 4.055454], [8.585836, 0.032355, 4.066401], [8.668958, 2.869934, 4.051925], [4.340013, 7.310972, 14.676917], [9.601494, -0.253, 14.95426], [9.145442, 3.58261, 14.784693], [11.49851, 2.052167, 14.700639], [4.944214, 3.105043, 14.676578], [9.36107, 1.704285, 12.681574], [2.916269, 2.899478, 12.672927], [11.122565, 4.015856, 12.622478], [4.744116, 5.194078, 12.670492], [12.793621, 6.442672, 12.679199], [11.375606, 2.014927, 10.594507], [4.966025, 3.17385, 10.58664], [4.387497, 7.255555, 10.599744], [9.61086, -0.283462, 10.583927], [9.049792, 3.70775, 10.556222], [4.666971, 5.253595, 8.512222], [1.194172, 0.544161, 8.511777], [9.286843, 1.726325, 8.50726], [2.927363, 2.892705, 8.586982], [11.099562, 4.051531, 8.530623], [9.657276, -0.359673, 6.521334], [9.089754, 3.824596, 6.539919], [2.587937, 4.871988, 6.541948], [4.89979, 3.243115, 6.549753], [4.362155, 7.267861, 6.268252], [5.186996, 1.203532, 16.919738], [10.954279, 7.118276, 17.180289], [8.155469, 1.23939, 17.186093], [7.999896, 4.110548, 17.180337], [8.076899, 6.937337, 17.203855], [6.600401, 2.637883, 19.157763], [9.528952, -0.238189, 19.230063], [6.641776, 8.500648, 19.175723], [9.564715, 5.541611, 19.160453], [6.593419, -0.214028, 19.166719], [5.758498, 2.951594, 0.025541], [5.768115, 5.849386, 0.02021], [2.859075, 0.052545, 0.040341], [10.977014, 7.011527, 21.206788], [5.744936, 0.051419, 0.022061], [7.231199, 4.433965, 2.082568], [7.245515, 7.27919, 2.087388], [4.279865, 1.518597, 2.083345], [7.187264, -1.431775, 2.081545], [4.307809, 7.291355, 2.014131], [8.684953, 5.838703, 4.33705], [5.736621, 0.124153, 4.077817], [5.847249, 2.955052, 4.051207], [5.688182, 5.83216, 4.073058], [2.857875, -0.035501, 4.047037], [7.241904, 1.488678, 14.669806], [6.604537, 5.515583, 15.036224], [3.25013, 0.839932, 14.69469], [8.502996, 7.959783, 14.751704], [10.78462, 6.03818, 14.726127], [6.34614, 7.568813, 12.671691], [8.668543, 5.780065, 12.737167], [5.232473, 1.134975, 12.606744], [7.640314, -0.539824, 12.686464], [6.980043, 3.417133, 12.661815], [5.527311, -0.841352, 10.548395], [10.809328, 6.109473, 10.565634], [7.296765, 1.434587, 10.602017], [6.658425, 5.490768, 10.534063], [3.200656, 0.867053, 10.587539], [7.581712, -0.542777, 8.519041], [6.996489, 3.43017, 8.515851], [6.367199, 7.547207, 8.509006], [8.735517, 5.791978, 8.597398], [5.2841, 1.15906, 8.522371], [6.755612, 5.450889, 6.536288], [3.288936, 0.923295, 6.527609], [5.496056, -0.933407, 6.554048], [10.703526, 6.139563, 6.560214], [7.266175, 1.462173, 6.268023]]}, "relaxed_by_dft_angstrom": {"symbols": ["Ag", "Ag", "Ag", "Ag", "Ag", "Ag", "Ag", "Ag", "Ag", "Ag", "Ag", "Ag", "Ag", "Ag", "Ag", "Ag", "Ag", "Ag", "Ag", "Ag", "Ag", "Ag", "Ag", "Ag", "Ag", "Ag", "Ag", "Ag", "Ag", "Ag", "Ag", "Ag", "Ag", "Ag", "Ag", "Ag", "Ag", "Ag", "Ag", "Ag", "Ag", "Ag", "Ag", "Ag", "Ag", "Ag", "Ag", "Ag", "Ag", "Ag", "Ag", "Ag", "Ag", "Ag", "Ag", "Ag", "Ag", "Ag", "Ag", "Ag", "Ag", "Ag", "Ag", "Ag", "Ag", "Ag", "Ag", "Ag", "Ag", "Ag", "Ag", "Ag", "Ag", "Ag", "Ag", "Ag", "Ag", "Ag", "Ag", "Ag", "Ag", "Pb", "Ag", "Ag", "Ag", "Ag", "Ag", "Ag", "Ag", "Ag", "Ag", "Ag", "Ag", "Ag", "Ag", "Ag", "Ag", "Ag", "Ag", "Ag"], "cell": [[8.707596, -2.902532, 0.0], [2.902532, 8.707596, 0.0], [2.322026, 1.161013, 21.199068]], "positions": [[11.024256, 4.106299, 16.926917], [5.132114, 4.183893, 17.165088], [5.255502, 7.026383, 17.19931], [2.189876, 1.196741, 17.165717], [10.965842, 1.143331, 17.187985], [12.414059, 5.540698, 19.159562], [6.623074, 5.556131, 19.231436], [9.545382, 2.697408, 19.175475], [3.747401, 2.636767, 19.152799], [3.691263, 5.58102, 19.167409], [-0.049087, 0.049921, 0.025867], [8.668893, 0.044879, 0.023448], [8.668194, 2.954891, 0.041373], [5.16929, 4.105857, 21.208186], [2.845082, 5.853709, 0.02253], [1.421743, 1.530615, 2.08211], [10.149752, 1.475867, 2.087862], [10.086028, 4.423434, 2.083733], [4.289824, 4.37244, 2.079776], [7.209459, 1.487223, 2.01374], [2.881141, 2.937707, 4.329194], [2.841247, 5.932141, 4.07228], [11.647564, 5.861975, 4.055454], [8.585836, 0.032355, 4.066401], [8.668958, 2.869934, 4.051925], [4.340013, 7.310972, 14.676917], [9.601494, -0.253, 14.95426], [9.145442, 3.58261, 14.784693], [11.49851, 2.052167, 14.700639], [4.944214, 3.105043, 14.676578], [9.36107, 1.704285, 12.681574], [2.916269, 2.899478, 12.672927], [11.122565, 4.015856, 12.622478], [4.744116, 5.194078, 12.670492], [12.793621, 6.442672, 12.679199], [11.375606, 2.014927, 10.594507], [4.966025, 3.17385, 10.58664], [4.387497, 7.255555, 10.599744], [9.61086, -0.283462, 10.583927], [9.049792, 3.70775, 10.556222], [4.666971, 5.253595, 8.512222], [1.194172, 0.544161, 8.511777], [9.286843, 1.726325, 8.50726], [2.927363, 2.892705, 8.586982], [11.099562, 4.051531, 8.530623], [9.657276, -0.359673, 6.521334], [9.089754, 3.824596, 6.539919], [2.587937, 4.871988, 6.541948], [4.89979, 3.243115, 6.549753], [4.362155, 7.267861, 6.268252], [5.186996, 1.203532, 16.919738], [10.954279, 7.118276, 17.180289], [8.155469, 1.23939, 17.186093], [7.999896, 4.110548, 17.180337], [8.076899, 6.937337, 17.203855], [6.600401, 2.637883, 19.157763], [9.528952, -0.238189, 19.230063], [6.641776, 8.500648, 19.175723], [9.564715, 5.541611, 19.160453], [6.593419, -0.214028, 19.166719], [5.758498, 2.951594, 0.025541], [5.768115, 5.849386, 0.02021], [2.859075, 0.052545, 0.040341], [10.977014, 7.011527, 21.206788], [5.744936, 0.051419, 0.022061], [7.231199, 4.433965, 2.082568], [7.245515, 7.27919, 2.087388], [4.279865, 1.518597, 2.083345], [7.187264, -1.431775, 2.081545], [4.307809, 7.291355, 2.014131], [8.684953, 5.838703, 4.33705], [5.736621, 0.124153, 4.077817], [5.847249, 2.955052, 4.051207], [5.688182, 5.83216, 4.073058], [2.857875, -0.035501, 4.047037], [7.241904, 1.488678, 14.669806], [6.604537, 5.515583, 15.036224], [3.25013, 0.839932, 14.69469], [8.502996, 7.959783, 14.751704], [10.78462, 6.03818, 14.726127], [6.34614, 7.568813, 12.671691], [8.668543, 5.780065, 12.737167], [5.232473, 1.134975, 12.606744], [7.640314, -0.539824, 12.686464], [6.980043, 3.417133, 12.661815], [5.527311, -0.841352, 10.548395], [10.809328, 6.109473, 10.565634], [7.296765, 1.434587, 10.602017], [6.658425, 5.490768, 10.534063], [3.200656, 0.867053, 10.587539], [7.581712, -0.542777, 8.519041], [6.996489, 3.43017, 8.515851], [6.367199, 7.547207, 8.509006], [8.735517, 5.791978, 8.597398], [5.2841, 1.15906, 8.522371], [6.755612, 5.450889, 6.536288], [3.288936, 0.923295, 6.527609], [5.496056, -0.933407, 6.554048], [10.703526, 6.139563, 6.560214], [7.266175, 1.462173, 6.268023]]}}], "run_times": ["r²SCAN equation of state in the DFT code (1 atoms): 14 s on 16 vCPUs (Intel Xeon).", "vibrations with the learned potential PET-OMat (108 atoms): 63 s on 16 vCPUs (Intel Xeon).", "search for sites, and vibrations, with the learned potential PET-OMat, 4 runs (88 to 108 atoms): 78 to 271 s each on 16 vCPUs (AMD EPYC, Intel Xeon).", "r²SCAN relaxation, 14 runs (88 to 108 atoms): 119 to 750 s each on 16 vCPUs (AMD EPYC, Intel Xeon).", "search for the boundary's structure with the learned potential PET-OMat, 3 runs (88 to 100 atoms): 48 to 56 s each on 16 vCPUs (Intel Xeon)."]}